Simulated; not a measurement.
{"material": "Si in Rh at 700 K", "family": "solutes at the grain boundaries of liners, plugs and other chip metals", "design": {"metal": "Rh", "solute": "Si", "kelvin": 700}, "subject": "A solute's segregation to high-angle grain boundaries of a metal", "method": "The DFT code: r²SCAN with PAW at 420 eV and Gaussian smearing of 0.2 eV, extrapolated to none, with spin where the host is Co, and a starting spin on solutes that may keep one. One solute lies in a crystal of 96 to 128 atoms, or at one of three high-angle boundaries in a periodic bicrystal of 80 to 112. The learned potential PET-OMat (or PET-MAD, for Ti, and for O and F in Co, Mo and W) picks up to four sites at each, and DFT relaxes them. The boundaries' widths, the harmonic vibrations and the thermal expansion come from such a potential. White and Coghlan's isotherm combines the sites. Each energy is corrected, from DFT's stress, for the strain that the cell would release if the grain could swell or the boundary widen. The boundary's stiffness is the potential's.", "check_against_measurements": {"summary": "No usable free energy of one solute was found measured in any of these metals, so the checks are on others. On fourteen pairs in Cu, Ni, Al, Pt and Nb, the change between two solutes was 0.28 eV off, against 0.46 for predicting no change, and on ten in Fe it was 0.55 against 0.35, mostly since P and S were 1.1 and 0.7 eV too strong, with nearly every large change in the right direction. The measured values were about 0.6 of ours, so the error grows with the strength. Four pairs in hcp metals were checked, which is too few for a verdict. Ca and Y in Mg (−0.37 and −0.25 eV) were near the −0.32 and −0.27 that we derived from single boundaries' profiles (Mouhib 2024, whose own value from the peak is about −0.16, and Robson 2016). Co and Cr in Zr were too strong by 1.2 and 0.5 eV, against tracer diffusion's −0.07 and 0 (Corvalán Moya 2007), and the cause is unchecked. In an as-grown Ru film, which needn't be at equilibrium, one impurity that segregates in our calculation wasn't enriched at the boundaries (Wang and co-workers). Nothing checks the deepest site or the added volume, and the clean boundaries' energies, which the reports print, failed a check against hot metals, by threefold in W and Mo.", "properties": {"free energy of segregation to the boundaries": {"bar": "unchecked", "least_change_taken_as_resolved": "0.7 eV"}}, "failed": {"a clean boundary's energy": "an error in a change of 0.60 in the logarithm, against a bar of 0.30 and 0.50 for predicting no change"}}, "limits": "Three ordered boundaries stand for a polycrystal's. The sites fill independently, so solutes neither attract nor repel one another, beyond their own images 5 to 10 Å away. Whether the solute would dissolve or precipitate isn't tested. A site is set aside if the boundary rebuilds around it and stays so without the solute. In the small cell one grain can slide about 1 Å towards a solute. Such sites are kept, and their number is rough. A solute with no preference comes out near −0.05 eV, since the sites that are counted can make several monolayers. The boundaries in Ti, hcp Co and Au include twins or other boundaries of low energy, since some that are more general rebuild in the potential. r²SCAN in the DFT code gives hcp Co a fault of −75 mJ/m², against a measured 27 (Korner 1983), and magnetises Pd, which is held nonmagnetic here. The causes are unchecked. A solute with spin starts from one state in each cell, and no lower one is sought. In test cells of non-magnetic metals, of which only Cu's had a grain boundary, other starts lowered none by more than 0.13 eV, except Co in Au (0.7 eV). At the twist boundaries of Ti and hcp Co, the k-mesh lacks some of the cell's symmetry along its long axis, which the DFT code may warn of. The effect wasn't measured.", "values": [{"property": "volume that one dissolved atom adds", "value": -1.77, "unit": "Å³"}, {"property": "free energy of segregation to the boundaries", "value": -0.777, "unit": "eV"}, {"property": "segregation energy at the deepest site that was calculated", "value": -0.989, "unit": "eV"}], "free_energy_of_segregation_eV_by_kelvin": {"400": -0.845, "500": -0.821, "600": -0.798, "700": -0.777, "800": -0.758, "900": -0.743}, "report": "Rh is fcc here, with a = 3.800 Å and a bulk modulus of 282 GPa.\nIn the grain, Si (in place of one Rh, 12 neighbours at 2.66 Å and the next at 3.80) changes the volume by -1.77 Å³, or -13% of one Rh atom's. The learned potential PET-OMat relaxed that cell, and r²SCAN's forces on it were too small to ask for a further step.\nThe energy to move one Si from the grain to each site, without vibrations, so that a negative one attracts it. The learned potential PET-OMat picked and first relaxed these sites, and r²SCAN in the DFT code relaxed them further wherever its forces asked for that. A site's number names a place in that clean boundary, and is the same for every solute in this metal. Its count can take in other sites that are nearly alike.\n  Σ5(210) tilt, clean 1.48 J/m² at 0 K:\n    -0.99 eV, counted as 6.2 sites/nm² (in place of one Rh, 0.1 Å from site 1, with like sites only 2.37 Å apart, 10 neighbours at 2.30–2.89 Å and the next at 3.54)\n    -0.93 eV, counted as 6.2 sites/nm² (interstitial, 9 neighbours at 2.26–2.70 Å and the next at 3.12)\n    -0.93 eV, counted as 6.2 sites/nm² (in place of one Rh, 0.1 Å from site 1, with like sites only 2.37 Å apart, 10 neighbours at 2.29–2.94 Å and the next at 3.49)\n  Σ9(221) tilt, clean 1.19 J/m² at 0 K:\n    -0.63 eV, counted as 9.2 sites/nm² (interstitial, with like sites only 2.69 Å apart, 8 neighbours at 2.22–2.51 Å and the next at 3.35)\n    -0.55 eV, counted as 9.2 sites/nm² (in place of one Rh, 0.1 Å from site 1, with like sites only 2.69 Å apart, 10 neighbours at 2.36–2.72 Å and the next at 3.70)\n    -0.24 eV, counted as 9.2 sites/nm² (in place of one Rh, 0.1 Å from site 2, with like sites only 2.69 Å apart, 10 neighbours at 2.39–2.83 Å and the next at 3.44)\n  Σ5(100) twist, clean 1.22 J/m² at 0 K:\n    -0.62 eV, counted as 22.2 sites/nm² (in place of one Rh, 0.1 Å from site 1, with like sites only 2.46 Å apart, 10 neighbours at 2.34–2.81 Å and the next at 3.62)\n    -0.19 eV, counted as 11.1 sites/nm² (interstitial, with like sites only 2.57 Å apart, 10 neighbours at 2.27–2.97 Å and the next at 3.95)\n    -0.12 eV, counted as 22.2 sites/nm² (in place of one Rh, 0.1 Å from site 3, with like sites only 2.67 Å apart, 12 neighbours at 2.55–2.75 Å and the next at 3.74)\nTo the three boundaries together, at 700 K and a quarter of a monolayer, the free energy of segregation is -0.78 eV. It would be -0.85 without the vibrations and thermal expansion, which are the learned potential's, on the structures that it relaxed.\nThe isotherm gives every solute a lone atom's energy, even on neighbouring sites. If only every second one could fill where like sites are marked as close, and no site but those listed, the free energy would be -0.71 eV.", "cells": [{"cell": "clean grain", "k_mesh": [6, 6, 6], "energy_eV": -692849.3279165209, "stress_GPa": [[-0.2297, 0.0, -0.0], [0.0, -0.2297, 0.0], [-0.0, 0.0, -0.2297]], "total_site_moment_bohr_magnetons": 0.0, "start_made_by": "the ideal lattice", "start_angstrom": {"symbols": ["Rh", "Rh", "Rh", "Rh", "Rh", "Rh", "Rh", "Rh", "Rh", "Rh", "Rh", "Rh", "Rh", "Rh", "Rh", "Rh", "Rh", "Rh", "Rh", "Rh", "Rh", "Rh", "Rh", "Rh", "Rh", "Rh", "Rh", "Rh", "Rh", "Rh", "Rh", "Rh", "Rh", "Rh", "Rh", "Rh", "Rh", "Rh", "Rh", "Rh", "Rh", "Rh", "Rh", "Rh", "Rh", "Rh", "Rh", "Rh", "Rh", "Rh", "Rh", "Rh", "Rh", "Rh", "Rh", "Rh", "Rh", "Rh", "Rh", "Rh", "Rh", "Rh", "Rh", "Rh", "Rh", "Rh", "Rh", "Rh", "Rh", "Rh", "Rh", "Rh", "Rh", "Rh", "Rh", "Rh", "Rh", "Rh", "Rh", "Rh", "Rh", "Rh", "Rh", "Rh", "Rh", "Rh", "Rh", "Rh", "Rh", "Rh", "Rh", "Rh", "Rh", "Rh", "Rh", "Rh", "Rh", "Rh", "Rh", "Rh", "Rh", "Rh", "Rh", "Rh", "Rh", "Rh", "Rh", "Rh"], "cell": [[11.3991, 0.0, 0.0], [0.0, 11.3991, 0.0], [0.0, 0.0, 11.3991]], "positions": [[0.0, 0.0, 0.0], [0.0, 1.89985, 1.89985], [1.89985, 0.0, 1.89985], [1.89985, 1.89985, 0.0], [0.0, 0.0, 3.7997], [0.0, 1.89985, 5.69955], [1.89985, 0.0, 5.69955], [1.89985, 1.89985, 3.7997], [0.0, 0.0, 7.5994], [0.0, 1.89985, 9.49925], [1.89985, 0.0, 9.49925], [1.89985, 1.89985, 7.5994], [0.0, 3.7997, 0.0], [0.0, 5.69955, 1.89985], [1.89985, 3.7997, 1.89985], [1.89985, 5.69955, 0.0], [0.0, 3.7997, 3.7997], [0.0, 5.69955, 5.69955], [1.89985, 3.7997, 5.69955], [1.89985, 5.69955, 3.7997], [0.0, 3.7997, 7.5994], [0.0, 5.69955, 9.49925], [1.89985, 3.7997, 9.49925], [1.89985, 5.69955, 7.5994], [0.0, 7.5994, 0.0], [0.0, 9.49925, 1.89985], [1.89985, 7.5994, 1.89985], [1.89985, 9.49925, 0.0], [0.0, 7.5994, 3.7997], [0.0, 9.49925, 5.69955], [1.89985, 7.5994, 5.69955], [1.89985, 9.49925, 3.7997], [0.0, 7.5994, 7.5994], [0.0, 9.49925, 9.49925], [1.89985, 7.5994, 9.49925], [1.89985, 9.49925, 7.5994], [3.7997, 0.0, 0.0], [3.7997, 1.89985, 1.89985], [5.69955, 0.0, 1.89985], [5.69955, 1.89985, 0.0], [3.7997, 0.0, 3.7997], [3.7997, 1.89985, 5.69955], [5.69955, 0.0, 5.69955], [5.69955, 1.89985, 3.7997], [3.7997, 0.0, 7.5994], [3.7997, 1.89985, 9.49925], [5.69955, 0.0, 9.49925], [5.69955, 1.89985, 7.5994], [3.7997, 3.7997, 0.0], [3.7997, 5.69955, 1.89985], [5.69955, 3.7997, 1.89985], [5.69955, 5.69955, 0.0], [3.7997, 3.7997, 3.7997], [3.7997, 5.69955, 5.69955], [5.69955, 3.7997, 5.69955], [5.69955, 5.69955, 3.7997], [3.7997, 3.7997, 7.5994], [3.7997, 5.69955, 9.49925], [5.69955, 3.7997, 9.49925], [5.69955, 5.69955, 7.5994], [3.7997, 7.5994, 0.0], [3.7997, 9.49925, 1.89985], [5.69955, 7.5994, 1.89985], [5.69955, 9.49925, 0.0], [3.7997, 7.5994, 3.7997], [3.7997, 9.49925, 5.69955], [5.69955, 7.5994, 5.69955], [5.69955, 9.49925, 3.7997], [3.7997, 7.5994, 7.5994], [3.7997, 9.49925, 9.49925], [5.69955, 7.5994, 9.49925], [5.69955, 9.49925, 7.5994], [7.5994, 0.0, 0.0], [7.5994, 1.89985, 1.89985], [9.49925, 0.0, 1.89985], [9.49925, 1.89985, 0.0], [7.5994, 0.0, 3.7997], [7.5994, 1.89985, 5.69955], [9.49925, 0.0, 5.69955], [9.49925, 1.89985, 3.7997], [7.5994, 0.0, 7.5994], [7.5994, 1.89985, 9.49925], [9.49925, 0.0, 9.49925], [9.49925, 1.89985, 7.5994], [7.5994, 3.7997, 0.0], [7.5994, 5.69955, 1.89985], [9.49925, 3.7997, 1.89985], [9.49925, 5.69955, 0.0], [7.5994, 3.7997, 3.7997], [7.5994, 5.69955, 5.69955], [9.49925, 3.7997, 5.69955], [9.49925, 5.69955, 3.7997], [7.5994, 3.7997, 7.5994], [7.5994, 5.69955, 9.49925], [9.49925, 3.7997, 9.49925], [9.49925, 5.69955, 7.5994], [7.5994, 7.5994, 0.0], [7.5994, 9.49925, 1.89985], [9.49925, 7.5994, 1.89985], [9.49925, 9.49925, 0.0], [7.5994, 7.5994, 3.7997], [7.5994, 9.49925, 5.69955], [9.49925, 7.5994, 5.69955], [9.49925, 9.49925, 3.7997], [7.5994, 7.5994, 7.5994], [7.5994, 9.49925, 9.49925], [9.49925, 7.5994, 9.49925], [9.49925, 9.49925, 7.5994]]}, "relaxed_by_dft_angstrom": {"symbols": ["Rh", "Rh", "Rh", "Rh", "Rh", "Rh", "Rh", "Rh", "Rh", "Rh", "Rh", "Rh", "Rh", "Rh", "Rh", "Rh", "Rh", "Rh", "Rh", "Rh", "Rh", "Rh", "Rh", "Rh", "Rh", "Rh", "Rh", "Rh", "Rh", "Rh", "Rh", "Rh", "Rh", "Rh", "Rh", "Rh", "Rh", "Rh", "Rh", "Rh", "Rh", "Rh", "Rh", "Rh", "Rh", "Rh", "Rh", "Rh", "Rh", "Rh", "Rh", "Rh", "Rh", "Rh", "Rh", "Rh", "Rh", "Rh", "Rh", "Rh", "Rh", "Rh", "Rh", "Rh", "Rh", "Rh", "Rh", "Rh", "Rh", "Rh", "Rh", "Rh", "Rh", "Rh", "Rh", "Rh", "Rh", "Rh", "Rh", "Rh", "Rh", "Rh", "Rh", "Rh", "Rh", "Rh", "Rh", "Rh", "Rh", "Rh", "Rh", "Rh", "Rh", "Rh", "Rh", "Rh", "Rh", "Rh", "Rh", "Rh", "Rh", "Rh", "Rh", "Rh", "Rh", "Rh", "Rh", "Rh"], "cell": [[11.3991, 0.0, 0.0], [0.0, 11.3991, 0.0], [0.0, 0.0, 11.3991]], "positions": [[-0.0, -0.0, -0.0], [-0.0, 1.89985, 1.89985], [1.89985, -0.0, 1.89985], [1.89985, 1.89985, -0.0], [-0.0, -0.0, 3.7997], [-0.0, 1.89985, 5.69955], [1.89985, -0.0, 5.69955], [1.89985, 1.89985, 3.7997], [-0.0, -0.0, 7.5994], [-0.0, 1.89985, 9.49925], [1.89985, -0.0, 9.49925], [1.89985, 1.89985, 7.5994], [-0.0, 3.7997, -0.0], [-0.0, 5.69955, 1.89985], [1.89985, 3.7997, 1.89985], [1.89985, 5.69955, -0.0], [-0.0, 3.7997, 3.7997], [-0.0, 5.69955, 5.69955], [1.89985, 3.7997, 5.69955], [1.89985, 5.69955, 3.7997], [-0.0, 3.7997, 7.5994], [-0.0, 5.69955, 9.49925], [1.89985, 3.7997, 9.49925], [1.89985, 5.69955, 7.5994], [-0.0, 7.5994, -0.0], [-0.0, 9.49925, 1.89985], [1.89985, 7.5994, 1.89985], [1.89985, 9.49925, -0.0], [-0.0, 7.5994, 3.7997], [-0.0, 9.49925, 5.69955], [1.89985, 7.5994, 5.69955], [1.89985, 9.49925, 3.7997], [-0.0, 7.5994, 7.5994], [-0.0, 9.49925, 9.49925], [1.89985, 7.5994, 9.49925], [1.89985, 9.49925, 7.5994], [3.7997, -0.0, -0.0], [3.7997, 1.89985, 1.89985], [5.69955, -0.0, 1.89985], [5.69955, 1.89985, -0.0], [3.7997, -0.0, 3.7997], [3.7997, 1.89985, 5.69955], [5.69955, -0.0, 5.69955], [5.69955, 1.89985, 3.7997], [3.7997, -0.0, 7.5994], [3.7997, 1.89985, 9.49925], [5.69955, -0.0, 9.49925], [5.69955, 1.89985, 7.5994], [3.7997, 3.7997, -0.0], [3.7997, 5.69955, 1.89985], [5.69955, 3.7997, 1.89985], [5.69955, 5.69955, -0.0], [3.7997, 3.7997, 3.7997], [3.7997, 5.69955, 5.69955], [5.69955, 3.7997, 5.69955], [5.69955, 5.69955, 3.7997], [3.7997, 3.7997, 7.5994], [3.7997, 5.69955, 9.49925], [5.69955, 3.7997, 9.49925], [5.69955, 5.69955, 7.5994], [3.7997, 7.5994, -0.0], [3.7997, 9.49925, 1.89985], [5.69955, 7.5994, 1.89985], [5.69955, 9.49925, -0.0], [3.7997, 7.5994, 3.7997], [3.7997, 9.49925, 5.69955], [5.69955, 7.5994, 5.69955], [5.69955, 9.49925, 3.7997], [3.7997, 7.5994, 7.5994], [3.7997, 9.49925, 9.49925], [5.69955, 7.5994, 9.49925], [5.69955, 9.49925, 7.5994], [7.5994, -0.0, -0.0], [7.5994, 1.89985, 1.89985], [9.49925, -0.0, 1.89985], [9.49925, 1.89985, -0.0], [7.5994, -0.0, 3.7997], [7.5994, 1.89985, 5.69955], [9.49925, -0.0, 5.69955], [9.49925, 1.89985, 3.7997], [7.5994, -0.0, 7.5994], [7.5994, 1.89985, 9.49925], [9.49925, -0.0, 9.49925], [9.49925, 1.89985, 7.5994], [7.5994, 3.7997, -0.0], [7.5994, 5.69955, 1.89985], [9.49925, 3.7997, 1.89985], [9.49925, 5.69955, -0.0], [7.5994, 3.7997, 3.7997], [7.5994, 5.69955, 5.69955], [9.49925, 3.7997, 5.69955], [9.49925, 5.69955, 3.7997], [7.5994, 3.7997, 7.5994], [7.5994, 5.69955, 9.49925], [9.49925, 3.7997, 9.49925], [9.49925, 5.69955, 7.5994], [7.5994, 7.5994, -0.0], [7.5994, 9.49925, 1.89985], [9.49925, 7.5994, 1.89985], [9.49925, 9.49925, -0.0], [7.5994, 7.5994, 3.7997], [7.5994, 9.49925, 5.69955], [9.49925, 7.5994, 5.69955], [9.49925, 9.49925, 3.7997], [7.5994, 7.5994, 7.5994], [7.5994, 9.49925, 9.49925], [9.49925, 7.5994, 9.49925], [9.49925, 9.49925, 7.5994]]}}, {"cell": "grain with one Si", "site": "in place of one Rh, 12 neighbours at 2.66 Å and the next at 3.80", "energy_from_the_grain_eV": 0.0, "k_mesh": [6, 6, 6], "energy_eV": -687074.5646641452, "stress_GPa": [[0.1074, 0.0, -0.0], [0.0, 0.1074, -0.0], [-0.0, -0.0, 0.1074]], "total_site_moment_bohr_magnetons": 0.0, "start_made_by": "relaxation in the learned potential PET-OMat", "start_angstrom": {"symbols": ["Si", "Rh", "Rh", "Rh", "Rh", "Rh", "Rh", "Rh", "Rh", "Rh", "Rh", "Rh", "Rh", "Rh", "Rh", "Rh", "Rh", "Rh", "Rh", "Rh", "Rh", "Rh", "Rh", "Rh", "Rh", "Rh", "Rh", "Rh", "Rh", "Rh", "Rh", "Rh", "Rh", "Rh", "Rh", "Rh", "Rh", "Rh", "Rh", "Rh", "Rh", "Rh", "Rh", "Rh", "Rh", "Rh", "Rh", "Rh", "Rh", "Rh", "Rh", "Rh", "Rh", "Rh", "Rh", "Rh", "Rh", "Rh", "Rh", "Rh", "Rh", "Rh", "Rh", "Rh", "Rh", "Rh", "Rh", "Rh", "Rh", "Rh", "Rh", "Rh", "Rh", "Rh", "Rh", "Rh", "Rh", "Rh", "Rh", "Rh", "Rh", "Rh", "Rh", "Rh", "Rh", "Rh", "Rh", "Rh", "Rh", "Rh", "Rh", "Rh", "Rh", "Rh", "Rh", "Rh", "Rh", "Rh", "Rh", "Rh", "Rh", "Rh", "Rh", "Rh", "Rh", "Rh", "Rh", "Rh"], "cell": [[11.3991, 0.0, 0.0], [0.0, 11.3991, 0.0], [0.0, 0.0, 11.3991]], "positions": [[0.001142, 0.002503, 0.005775], [0.001142, 1.884323, 1.887595], [1.882961, 0.002503, 1.887595], [1.882961, 1.884323, 0.005775], [0.001142, 0.002503, 3.805708], [0.001142, 1.902768, 5.705325], [1.901407, 0.002503, 5.705325], [1.90051, 1.901872, 3.802322], [0.001142, 0.002503, 7.604942], [0.001142, 1.884323, 9.523055], [1.882961, 0.002503, 9.523055], [1.90051, 1.901872, 7.608328], [0.001142, 3.802436, 0.005775], [0.001142, 5.702053, 1.90604], [1.90051, 3.79905, 1.905143], [1.901407, 5.702053, 0.005775], [0.001142, 3.805439, 3.808711], [0.001142, 5.702053, 5.705325], [1.903711, 3.802477, 5.705325], [1.903711, 5.702053, 3.805749], [0.001142, 3.805439, 7.601939], [0.001142, 5.702053, 9.50461], [1.90051, 3.79905, 9.505507], [1.903711, 5.702053, 7.604901], [0.001142, 7.60167, 0.005775], [0.001142, 9.519784, 1.887595], [1.90051, 7.605056, 1.905143], [1.882961, 9.519784, 0.005775], [0.001142, 7.598667, 3.808711], [0.001142, 9.501338, 5.705325], [1.903711, 7.60163, 5.705325], [1.90051, 9.502235, 3.802322], [0.001142, 7.598667, 7.601939], [0.001142, 9.519784, 9.523055], [1.90051, 7.605056, 9.505507], [1.90051, 9.502235, 7.608328], [3.801075, 0.002503, 0.005775], [3.797689, 1.901872, 1.905143], [5.700692, 0.002503, 1.90604], [5.700692, 1.902768, 0.005775], [3.804078, 0.002503, 3.808711], [3.801115, 1.905072, 5.705325], [5.700692, 0.002503, 5.705325], [5.700692, 1.905072, 3.805749], [3.804078, 0.002503, 7.601939], [3.797689, 1.901872, 9.505507], [5.700692, 0.002503, 9.50461], [5.700692, 1.905072, 7.604901], [3.804078, 3.805439, 0.005775], [3.801115, 5.702053, 1.908344], [5.700692, 3.802477, 1.908344], [5.700692, 5.702053, 0.005775], [3.799082, 3.800443, 3.803715], [3.802234, 5.702053, 5.705325], [5.700692, 3.803596, 5.705325], [5.700692, 5.702053, 3.806868], [3.799082, 3.800443, 7.606935], [3.801115, 5.702053, 9.502306], [5.700692, 3.802477, 9.502306], [5.700692, 5.702053, 7.603783], [3.804078, 7.598667, 0.005775], [3.797689, 9.502235, 1.905143], [5.700692, 7.60163, 1.908344], [5.700692, 9.501338, 0.005775], [3.799082, 7.603663, 3.803715], [3.801115, 9.499034, 5.705325], [5.700692, 7.600511, 5.705325], [5.700692, 9.499034, 3.805749], [3.799082, 7.603663, 7.606935], [3.797689, 9.502235, 9.505507], [5.700692, 7.60163, 9.502306], [5.700692, 9.499034, 7.604901], [7.600309, 0.002503, 0.005775], [7.603694, 1.901872, 1.905143], [9.518422, 0.002503, 1.887595], [9.518422, 1.884323, 0.005775], [7.597306, 0.002503, 3.808711], [7.600268, 1.905072, 5.705325], [9.499977, 0.002503, 5.705325], [9.500873, 1.901872, 3.802322], [7.597306, 0.002503, 7.601939], [7.603694, 1.901872, 9.505507], [9.518422, 0.002503, 9.523055], [9.500873, 1.901872, 7.608328], [7.597306, 3.805439, 0.005775], [7.600268, 5.702053, 1.908344], [9.500873, 3.79905, 1.905143], [9.499977, 5.702053, 0.005775], [7.602302, 3.800443, 3.803715], [7.599149, 5.702053, 5.705325], [9.497673, 3.802477, 5.705325], [9.497673, 5.702053, 3.805749], [7.602302, 3.800443, 7.606935], [7.600268, 5.702053, 9.502306], [9.500873, 3.79905, 9.505507], [9.497673, 5.702053, 7.604901], [7.597306, 7.598667, 0.005775], [7.603694, 9.502235, 1.905143], [9.500873, 7.605056, 1.905143], [9.518422, 9.519784, 0.005775], [7.602302, 7.603663, 3.803715], [7.600268, 9.499034, 5.705325], [9.497673, 7.60163, 5.705325], [9.500873, 9.502235, 3.802322], [7.602302, 7.603663, 7.606935], [7.603694, 9.502235, 9.505507], [9.500873, 7.605056, 9.505507], [9.500873, 9.502235, 7.608328]]}, "relaxed_by_dft_angstrom": {"symbols": ["Si", "Rh", "Rh", "Rh", "Rh", "Rh", "Rh", "Rh", "Rh", "Rh", "Rh", "Rh", "Rh", "Rh", "Rh", "Rh", "Rh", "Rh", "Rh", "Rh", "Rh", "Rh", "Rh", "Rh", "Rh", "Rh", "Rh", "Rh", "Rh", "Rh", "Rh", "Rh", "Rh", "Rh", "Rh", "Rh", "Rh", "Rh", "Rh", "Rh", "Rh", "Rh", "Rh", "Rh", "Rh", "Rh", "Rh", "Rh", "Rh", "Rh", "Rh", "Rh", "Rh", "Rh", "Rh", "Rh", "Rh", "Rh", "Rh", "Rh", "Rh", "Rh", "Rh", "Rh", "Rh", "Rh", "Rh", "Rh", "Rh", "Rh", "Rh", "Rh", "Rh", "Rh", "Rh", "Rh", "Rh", "Rh", "Rh", "Rh", "Rh", "Rh", "Rh", "Rh", "Rh", "Rh", "Rh", "Rh", "Rh", "Rh", "Rh", "Rh", "Rh", "Rh", "Rh", "Rh", "Rh", "Rh", "Rh", "Rh", "Rh", "Rh", "Rh", "Rh", "Rh", "Rh", "Rh", "Rh"], "cell": [[11.3991, 0.0, 0.0], [0.0, 11.3991, 0.0], [0.0, 0.0, 11.3991]], "positions": [[0.001142, 0.002503, 0.005775], [0.001142, 1.884323, 1.887595], [1.882961, 0.002503, 1.887595], [1.882961, 1.884323, 0.005775], [0.001142, 0.002503, 3.805708], [0.001142, 1.902768, 5.705325], [1.901407, 0.002503, 5.705325], [1.90051, 1.901871, 3.802322], [0.001142, 0.002503, 7.604942], [0.001142, 1.884323, 9.523055], [1.882961, 0.002503, 9.523055], [1.90051, 1.901871, 7.608328], [0.001142, 3.802436, 0.005775], [0.001142, 5.702053, 1.90604], [1.90051, 3.79905, 1.905143], [1.901407, 5.702053, 0.005775], [0.001142, 3.805439, 3.808711], [0.001142, 5.702053, 5.705325], [1.903711, 3.802477, 5.705325], [1.903711, 5.702053, 3.805749], [0.001142, 3.805439, 7.601939], [0.001142, 5.702053, 9.50461], [1.90051, 3.79905, 9.505507], [1.903711, 5.702053, 7.604901], [0.001142, 7.60167, 0.005775], [0.001142, 9.519783, 1.887595], [1.90051, 7.605056, 1.905143], [1.882961, 9.519783, 0.005775], [0.001142, 7.598667, 3.808711], [0.001142, 9.501338, 5.705325], [1.903711, 7.601629, 5.705325], [1.90051, 9.502235, 3.802322], [0.001142, 7.598667, 7.601939], [0.001142, 9.519783, 9.523055], [1.90051, 7.605056, 9.505507], [1.90051, 9.502235, 7.608328], [3.801075, 0.002503, 0.005775], [3.797689, 1.901871, 1.905143], [5.700692, 0.002503, 1.90604], [5.700692, 1.902768, 0.005775], [3.804078, 0.002503, 3.808711], [3.801115, 1.905072, 5.705325], [5.700692, 0.002503, 5.705325], [5.700692, 1.905072, 3.805749], [3.804078, 0.002503, 7.601939], [3.797689, 1.901871, 9.505507], [5.700692, 0.002503, 9.50461], [5.700692, 1.905072, 7.604901], [3.804078, 3.805439, 0.005775], [3.801115, 5.702053, 1.908344], [5.700692, 3.802477, 1.908344], [5.700692, 5.702053, 0.005775], [3.799082, 3.800443, 3.803715], [3.802234, 5.702053, 5.705325], [5.700692, 3.803596, 5.705325], [5.700692, 5.702053, 3.806868], [3.799082, 3.800443, 7.606935], [3.801115, 5.702053, 9.502306], [5.700692, 3.802477, 9.502306], [5.700692, 5.702053, 7.603783], [3.804078, 7.598667, 0.005775], [3.797689, 9.502235, 1.905143], [5.700692, 7.601629, 1.908344], [5.700692, 9.501338, 0.005775], [3.799082, 7.603663, 3.803715], [3.801115, 9.499034, 5.705325], [5.700692, 7.600511, 5.705325], [5.700692, 9.499034, 3.805749], [3.799082, 7.603663, 7.606935], [3.797689, 9.502235, 9.505507], [5.700692, 7.601629, 9.502306], [5.700692, 9.499034, 7.604901], [7.600309, 0.002503, 0.005775], [7.603695, 1.901871, 1.905143], [9.518422, 0.002503, 1.887595], [9.518422, 1.884323, 0.005775], [7.597306, 0.002503, 3.808711], [7.600268, 1.905072, 5.705325], [9.499977, 0.002503, 5.705325], [9.500873, 1.901871, 3.802322], [7.597306, 0.002503, 7.601939], [7.603695, 1.901871, 9.505507], [9.518422, 0.002503, 9.523055], [9.500873, 1.901871, 7.608328], [7.597306, 3.805439, 0.005775], [7.600268, 5.702053, 1.908344], [9.500873, 3.79905, 1.905143], [9.499977, 5.702053, 0.005775], [7.602302, 3.800443, 3.803715], [7.599149, 5.702053, 5.705325], [9.497673, 3.802477, 5.705325], [9.497673, 5.702053, 3.805749], [7.602302, 3.800443, 7.606935], [7.600268, 5.702053, 9.502306], [9.500873, 3.79905, 9.505507], [9.497673, 5.702053, 7.604901], [7.597306, 7.598667, 0.005775], [7.603695, 9.502235, 1.905143], [9.500873, 7.605056, 1.905143], [9.518422, 9.519783, 0.005775], [7.602302, 7.603663, 3.803715], [7.600268, 9.499034, 5.705325], [9.497673, 7.601629, 5.705325], [9.500873, 9.502235, 3.802322], [7.602302, 7.603663, 7.606935], [7.603695, 9.502235, 9.505507], [9.500873, 7.605056, 9.505507], [9.500873, 9.502235, 7.608328]]}}, {"cell": "clean Σ5(210) tilt boundary", "k_mesh": [4, 4, 2], "energy_eV": -564531.9694971903, "stress_GPa": [[2.7026, -0.0021, 0.0071], [-0.0021, 3.1722, 0.1587], [0.0071, 0.1587, -0.5658]], "total_site_moment_bohr_magnetons": 0.0, "start_made_by": "relaxation in the learned potential PET-OMat", "start_angstrom": {"symbols": ["Rh", "Rh", "Rh", "Rh", "Rh", "Rh", "Rh", "Rh", "Rh", "Rh", "Rh", "Rh", "Rh", "Rh", "Rh", "Rh", "Rh", "Rh", "Rh", "Rh", "Rh", "Rh", "Rh", "Rh", "Rh", "Rh", "Rh", "Rh", "Rh", "Rh", "Rh", "Rh", "Rh", "Rh", "Rh", "Rh", "Rh", "Rh", "Rh", "Rh", "Rh", "Rh", "Rh", "Rh", "Rh", "Rh", "Rh", "Rh", "Rh", "Rh", "Rh", "Rh", "Rh", "Rh", "Rh", "Rh", "Rh", "Rh", "Rh", "Rh", "Rh", "Rh", "Rh", "Rh", "Rh", "Rh", "Rh", "Rh", "Rh", "Rh", "Rh", "Rh", "Rh", "Rh", "Rh", "Rh", "Rh", "Rh", "Rh", "Rh", "Rh", "Rh", "Rh", "Rh", "Rh", "Rh", "Rh", "Rh"], "cell": [[7.5994, 0.0, 0.0], [0.0, 8.496387, -0.0], [1.89985, 0.849639, 19.427952]], "positions": [[7.596911, 0.836506, 15.005157], [1.896369, 2.531126, 16.192965], [7.596736, 4.255372, 16.850908], [7.596202, 1.684321, 17.705224], [1.896916, 3.423591, 18.623136], [9.496201, 0.852896, 19.439225], [1.896686, 1.680757, 0.827361], [3.796801, 3.420027, 1.745274], [3.796267, 0.848975, 2.59959], [1.897233, 2.573221, 3.257532], [1.896242, 8.516035, 4.44534], [1.897138, 2.530826, 13.818688], [3.796963, 4.25387, 13.189652], [7.596602, 1.695828, 12.287103], [1.897002, 3.428411, 11.379844], [1.896753, 0.853775, 10.612865], [7.596351, 2.552174, 9.725249], [1.896849, 4.250572, 8.837632], [1.896601, 1.675936, 8.070653], [3.7964, 3.408519, 7.163394], [7.59604, 0.850477, 6.260846], [1.896464, 2.573521, 5.631809], [1.897361, 5.0847, 15.005157], [3.796219, 6.77932, 16.192965], [1.897186, 8.503566, 16.850908], [1.896652, 5.932514, 17.705224], [3.796766, 7.671784, 18.623136], [3.796651, 5.10109, 19.439225], [3.796536, 5.928951, 0.827361], [5.696651, 7.668221, 1.745274], [5.696117, 5.097169, 2.59959], [3.797083, 6.821415, 3.257532], [3.796092, 4.267841, 4.44534], [3.796988, 6.77902, 13.818688], [5.696813, 8.502064, 13.189652], [1.897052, 5.944022, 12.287103], [3.796852, 7.676605, 11.379844], [3.796603, 5.101969, 10.612865], [1.896801, 6.800368, 9.725249], [3.796699, 8.498766, 8.837632], [3.796451, 5.92413, 8.070653], [5.69625, 7.656713, 7.163394], [1.89649, 5.098671, 6.260846], [3.796314, 6.821715, 5.631809], [3.797211, 0.836506, 15.005157], [5.696069, 2.531126, 16.192965], [3.797036, 4.255372, 16.850908], [3.796502, 1.684321, 17.705224], [5.696616, 3.423591, 18.623136], [5.696501, 0.852896, 19.439225], [5.696386, 1.680757, 0.827361], [7.596501, 3.420027, 1.745274], [7.595967, 0.848975, 2.59959], [5.696933, 2.573221, 3.257532], [5.695942, 8.516035, 4.44534], [5.696838, 2.530826, 13.818688], [7.596663, 4.25387, 13.189652], [3.796902, 1.695828, 12.287103], [5.696702, 3.428411, 11.379844], [5.696453, 0.853775, 10.612865], [3.796651, 2.552174, 9.725249], [5.696549, 4.250572, 8.837632], [5.696301, 1.675936, 8.070653], [7.5961, 3.408519, 7.163394], [3.79634, 0.850477, 6.260846], [5.696164, 2.573521, 5.631809], [5.697061, 5.0847, 15.005157], [7.595919, 6.77932, 16.192965], [5.696886, 8.503566, 16.850908], [5.696352, 5.932514, 17.705224], [7.596466, 7.671784, 18.623136], [7.596351, 5.10109, 19.439225], [7.596236, 5.928951, 0.827361], [1.896951, 7.668221, 1.745274], [1.896417, 5.097169, 2.59959], [7.596783, 6.821415, 3.257532], [7.595792, 4.267841, 4.44534], [7.596688, 6.77902, 13.818688], [1.897113, 8.502064, 13.189652], [5.696752, 5.944022, 12.287103], [7.596552, 7.676605, 11.379844], [7.596303, 5.101969, 10.612865], [5.696501, 6.800368, 9.725249], [7.596399, 8.498766, 8.837632], [7.596151, 5.92413, 8.070653], [1.89655, 7.656713, 7.163394], [5.69619, 5.098671, 6.260846], [7.596014, 6.821715, 5.631809]]}, "relaxed_by_dft_angstrom": {"symbols": ["Rh", "Rh", "Rh", "Rh", "Rh", "Rh", "Rh", "Rh", "Rh", "Rh", "Rh", "Rh", "Rh", "Rh", "Rh", "Rh", "Rh", "Rh", "Rh", "Rh", "Rh", "Rh", "Rh", "Rh", "Rh", "Rh", "Rh", "Rh", "Rh", "Rh", "Rh", "Rh", "Rh", "Rh", "Rh", "Rh", "Rh", "Rh", "Rh", "Rh", "Rh", "Rh", "Rh", "Rh", "Rh", "Rh", "Rh", "Rh", "Rh", "Rh", "Rh", "Rh", "Rh", "Rh", "Rh", "Rh", "Rh", "Rh", "Rh", "Rh", "Rh", "Rh", "Rh", "Rh", "Rh", "Rh", "Rh", "Rh", "Rh", "Rh", "Rh", "Rh", "Rh", "Rh", "Rh", "Rh", "Rh", "Rh", "Rh", "Rh", "Rh", "Rh", "Rh", "Rh", "Rh", "Rh", "Rh", "Rh"], "cell": [[7.5994, 0.0, 0.0], [0.0, 8.496387, 0.0], [1.89985, 0.849639, 19.427952]], "positions": [[7.595962, 0.841296, 15.005958], [1.896758, 2.525566, 16.189626], [7.596158, 4.248913, 16.848943], [7.596286, 1.689015, 17.716174], [1.896842, 3.413995, 18.619415], [9.496201, 0.852897, 19.439225], [1.896761, 1.690352, 0.831082], [3.796716, 3.415333, 1.734323], [3.796845, 0.855435, 2.601555], [1.896845, 2.578782, 3.260871], [1.89719, 8.511245, 4.444539], [1.896626, 2.529513, 13.820144], [3.796508, 4.249525, 13.188499], [7.596105, 1.703137, 12.272318], [1.896562, 3.425291, 11.381947], [1.896592, 0.853884, 10.609467], [7.596351, 2.552174, 9.725249], [1.89701, 4.250464, 8.84103], [1.89704, 1.679057, 8.068551], [3.796898, 3.40121, 7.178179], [7.596494, 0.854823, 6.261998], [1.896976, 2.574835, 5.630353], [1.896412, 5.08949, 15.005958], [3.796608, 6.773759, 16.189626], [1.896608, 8.497106, 16.848943], [1.896736, 5.937208, 17.716174], [3.796692, 7.662189, 18.619415], [3.796651, 5.10109, 19.439225], [3.796611, 5.938546, 0.831082], [5.696566, 7.663527, 1.734323], [5.696695, 5.103628, 2.601555], [3.796695, 6.826975, 3.260871], [3.79704, 4.263051, 4.444539], [3.796476, 6.777706, 13.820144], [5.696358, 8.497718, 13.188499], [1.896555, 5.951331, 12.272318], [3.796412, 7.673484, 11.381947], [3.796442, 5.102077, 10.609467], [1.896801, 6.800367, 9.725249], [3.79686, 8.498657, 8.84103], [3.79689, 5.92725, 8.068551], [5.696748, 7.649404, 7.178179], [1.896944, 5.103017, 6.261998], [3.796826, 6.823028, 5.630353], [3.796262, 0.841296, 15.005958], [5.696458, 2.525566, 16.189626], [3.796458, 4.248913, 16.848943], [3.796586, 1.689015, 17.716174], [5.696542, 3.413995, 18.619415], [5.696501, 0.852897, 19.439225], [5.696461, 1.690352, 0.831082], [7.596416, 3.415333, 1.734323], [7.596545, 0.855435, 2.601555], [5.696545, 2.578782, 3.260871], [5.69689, 8.511245, 4.444539], [5.696326, 2.529513, 13.820144], [7.596208, 4.249525, 13.188499], [3.796405, 1.703137, 12.272318], [5.696262, 3.425291, 11.381947], [5.696292, 0.853884, 10.609467], [3.796651, 2.552174, 9.725249], [5.69671, 4.250464, 8.84103], [5.69674, 1.679057, 8.068551], [7.596598, 3.40121, 7.178179], [3.796794, 0.854823, 6.261998], [5.696676, 2.574835, 5.630353], [5.696112, 5.08949, 15.005958], [7.596308, 6.773759, 16.189626], [5.696308, 8.497106, 16.848943], [5.696436, 5.937208, 17.716174], [7.596392, 7.662189, 18.619415], [7.596351, 5.10109, 19.439225], [7.596311, 5.938546, 0.831082], [1.896866, 7.663527, 1.734323], [1.896995, 5.103628, 2.601555], [7.596395, 6.826975, 3.260871], [7.59674, 4.263051, 4.444539], [7.596176, 6.777706, 13.820144], [1.896658, 8.497718, 13.188499], [5.696255, 5.951331, 12.272318], [7.596112, 7.673484, 11.381947], [7.596142, 5.102077, 10.609467], [5.696501, 6.800367, 9.725249], [7.59656, 8.498657, 8.84103], [7.59659, 5.92725, 8.068551], [1.897048, 7.649404, 7.178179], [5.696644, 5.103017, 6.261998], [7.596526, 6.823028, 5.630353]]}}, {"cell": "Σ5(210) tilt boundary with one Si", "site": "in place of one Rh, 0.1 Å from site 1, with like sites only 2.37 Å apart, 10 neighbours at 2.30–2.89 Å and the next at 3.54", "energy_from_the_grain_eV": -0.989, "k_mesh": [4, 4, 2], "energy_eV": -558758.1800641929, "stress_GPa": [[2.9927, -0.0006, 0.0011], [-0.0006, 3.395, 0.1068], [0.0011, 0.1068, 0.7281]], "total_site_moment_bohr_magnetons": 0.0, "start_made_by": "relaxation in the learned potential PET-OMat", "start_angstrom": {"symbols": ["Rh", "Rh", "Rh", "Rh", "Rh", "Rh", "Rh", "Rh", "Rh", "Rh", "Rh", "Rh", "Rh", "Rh", "Rh", "Rh", "Rh", "Rh", "Rh", "Rh", "Rh", "Rh", "Rh", "Rh", "Rh", "Rh", "Rh", "Rh", "Rh", "Rh", "Rh", "Rh", "Rh", "Rh", "Rh", "Rh", "Rh", "Rh", "Rh", "Rh", "Rh", "Rh", "Rh", "Rh", "Rh", "Rh", "Rh", "Rh", "Rh", "Rh", "Rh", "Rh", "Rh", "Rh", "Rh", "Rh", "Rh", "Rh", "Rh", "Rh", "Rh", "Rh", "Rh", "Rh", "Rh", "Rh", "Rh", "Rh", "Rh", "Rh", "Rh", "Rh", "Rh", "Rh", "Rh", "Si", "Rh", "Rh", "Rh", "Rh", "Rh", "Rh", "Rh", "Rh", "Rh", "Rh", "Rh", "Rh"], "cell": [[7.5994, 0.0, 0.0], [0.0, 8.496387, 0.0], [1.89985, 0.849639, 19.427952]], "positions": [[7.598935, 0.843519, 15.016098], [1.898498, 2.52451, 16.207794], [7.594869, 4.256617, 16.864465], [7.592776, 1.690182, 17.743113], [1.898699, 3.421513, 18.641125], [9.497763, 0.863467, 19.478475], [1.901383, 1.697703, 0.854983], [3.79859, 3.402177, 1.735786], [3.798373, 0.854975, 2.613871], [1.902632, 2.584406, 3.271172], [1.908671, 8.528023, 4.467701], [1.893976, 2.530773, 13.829185], [3.793825, 4.251033, 13.195326], [7.595475, 1.702862, 12.273688], [1.894523, 3.425858, 11.383787], [1.897969, 0.852675, 10.606367], [7.594694, 2.5514, 9.725241], [1.894527, 4.253294, 8.835506], [1.895709, 1.675597, 8.066137], [3.795859, 3.398774, 7.182372], [7.595127, 0.845938, 6.250889], [1.89342, 2.576611, 5.636333], [1.894688, 5.091555, 15.026182], [3.800518, 6.785217, 16.200806], [1.89867, 8.502906, 16.882855], [1.898469, 5.937188, 17.71648], [3.795528, 7.665468, 18.647287], [3.797761, 5.113744, 19.45684], [3.797739, 5.945122, 0.860599], [5.721309, 7.660238, 1.809314], [5.712394, 5.120159, 2.647964], [3.798332, 6.830027, 3.277541], [3.796624, 4.256462, 4.463668], [3.795557, 6.777548, 13.82645], [5.694803, 8.499683, 13.191148], [1.895461, 5.952647, 12.274896], [3.795061, 7.672029, 11.382147], [3.794544, 5.103067, 10.611005], [1.89395, 6.801186, 9.716576], [3.79553, 8.491033, 8.831761], [3.795202, 5.923832, 8.06843], [5.710269, 7.644893, 7.150853], [1.88833, 5.103588, 6.252122], [3.795617, 6.80886, 5.63837], [3.792457, 0.844239, 15.017345], [5.698408, 2.529339, 16.197924], [3.801166, 4.256709, 16.86418], [3.803874, 1.690557, 17.743131], [5.69799, 3.423917, 18.625886], [5.698365, 0.864681, 19.43326], [5.695198, 1.69797, 0.854698], [7.598166, 3.431352, 1.755684], [7.598031, 0.858104, 2.638915], [5.693923, 2.58496, 3.271043], [5.683384, 8.528556, 4.466529], [5.69567, 2.531389, 13.824871], [7.596042, 4.254037, 13.180553], [3.794805, 1.703891, 12.275882], [5.695138, 3.426528, 11.381924], [5.691942, 0.852962, 10.606751], [3.795064, 2.551412, 9.727221], [5.696427, 4.25341, 8.834923], [5.695014, 1.675436, 8.065694], [7.595687, 3.406552, 7.181087], [3.795947, 0.850514, 6.258015], [5.697311, 2.576796, 5.63611], [5.696852, 5.092254, 15.011733], [7.596349, 6.784704, 16.200508], [5.697962, 8.501309, 16.854753], [5.698456, 5.950758, 17.739647], [7.600695, 7.665195, 18.646329], [7.598951, 5.113548, 19.456849], [7.598042, 5.94655, 0.868515], [1.874942, 7.660019, 1.810235], [1.884873, 5.119494, 2.647433], [7.597095, 6.806444, 3.155555], [7.596453, 4.270701, 4.44252], [7.593786, 6.778761, 13.82534], [1.895468, 8.499321, 13.190873], [5.695145, 5.952709, 12.273229], [7.594504, 7.673659, 11.379385], [7.595103, 5.107246, 10.594124], [5.69607, 6.801025, 9.716077], [7.595083, 8.493637, 8.829329], [7.595383, 5.938198, 8.038505], [1.881728, 7.644934, 7.150816], [5.703309, 5.10363, 6.251979], [7.594504, 6.831679, 5.448945]]}, "relaxed_by_dft_angstrom": {"symbols": ["Rh", "Rh", "Rh", "Rh", "Rh", "Rh", "Rh", "Rh", "Rh", "Rh", "Rh", "Rh", "Rh", "Rh", "Rh", "Rh", "Rh", "Rh", "Rh", "Rh", "Rh", "Rh", "Rh", "Rh", "Rh", "Rh", "Rh", "Rh", "Rh", "Rh", "Rh", "Rh", "Rh", "Rh", "Rh", "Rh", "Rh", "Rh", "Rh", "Rh", "Rh", "Rh", "Rh", "Rh", "Rh", "Rh", "Rh", "Rh", "Rh", "Rh", "Rh", "Rh", "Rh", "Rh", "Rh", "Rh", "Rh", "Rh", "Rh", "Rh", "Rh", "Rh", "Rh", "Rh", "Rh", "Rh", "Rh", "Rh", "Rh", "Rh", "Rh", "Rh", "Rh", "Rh", "Rh", "Si", "Rh", "Rh", "Rh", "Rh", "Rh", "Rh", "Rh", "Rh", "Rh", "Rh", "Rh", "Rh"], "cell": [[7.5994, 0.0, 0.0], [0.0, 8.496387, 0.0], [1.89985, 0.849639, 19.427952]], "positions": [[7.602929, 0.842201, 15.015269], [1.8973, 2.522488, 16.211069], [7.59277, 4.255877, 16.865862], [7.592211, 1.687743, 17.741112], [1.897926, 3.427317, 18.639394], [9.496917, 0.861395, 19.477511], [1.899294, 1.694705, 0.853408], [3.797318, 3.405447, 1.745334], [3.79762, 0.84911, 2.612476], [1.905629, 2.585269, 3.271241], [1.907934, 8.525375, 4.464566], [1.89495, 2.532767, 13.830176], [3.795639, 4.250424, 13.191308], [7.596135, 1.700255, 12.27619], [1.8963, 3.425104, 11.380973], [1.89914, 0.852007, 10.604218], [7.595603, 2.551814, 9.726128], [1.893437, 4.253218, 8.832601], [1.897982, 1.674228, 8.064914], [3.796139, 3.398871, 7.179505], [7.595957, 0.852473, 6.256049], [1.893215, 2.579401, 5.637735], [1.894276, 5.088762, 15.023061], [3.80034, 6.784577, 16.201127], [1.89726, 8.501115, 16.880171], [1.897831, 5.936793, 17.712181], [3.793573, 7.663351, 18.650568], [3.796488, 5.11178, 19.461407], [3.797314, 5.947605, 0.861471], [5.728534, 7.662837, 1.811932], [5.709853, 5.119372, 2.651009], [3.79762, 6.833139, 3.280169], [3.796874, 4.263915, 4.463603], [3.796123, 6.776979, 13.827424], [5.695053, 8.500312, 13.1922], [1.896348, 5.951904, 12.276063], [3.795792, 7.671461, 11.382324], [3.795301, 5.103462, 10.609865], [1.894027, 6.801252, 9.714074], [3.796336, 8.492777, 8.829881], [3.796252, 5.924734, 8.07165], [5.712268, 7.64858, 7.144142], [1.891853, 5.104014, 6.250763], [3.795862, 6.800933, 5.641013], [3.789498, 0.842079, 15.01758], [5.697894, 2.528025, 16.197495], [3.801316, 4.25602, 16.863833], [3.802052, 1.688, 17.740998], [5.69678, 3.425097, 18.628115], [5.697164, 0.863882, 19.434652], [5.695144, 1.695076, 0.853186], [7.597095, 3.431103, 1.752439], [7.596945, 0.862324, 2.637705], [5.689291, 2.585502, 3.271354], [5.685652, 8.52532, 4.465168], [5.696028, 2.531725, 13.826476], [7.59609, 4.254144, 13.180006], [3.795175, 1.701764, 12.279365], [5.695239, 3.42654, 11.380236], [5.692553, 0.852424, 10.605727], [3.795946, 2.551147, 9.728252], [5.698766, 4.253307, 8.832674], [5.694492, 1.674458, 8.06529], [7.595834, 3.409721, 7.176358], [3.796098, 0.850093, 6.252067], [5.69893, 2.57911, 5.637738], [5.698297, 5.092679, 15.007982], [7.594437, 6.783851, 16.201119], [5.697389, 8.497092, 16.857591], [5.69692, 5.952796, 17.745178], [7.600699, 7.663292, 18.650438], [7.598055, 5.111756, 19.461209], [7.596914, 5.941361, 0.868979], [1.866392, 7.662838, 1.812281], [1.884982, 5.119291, 2.651345], [7.597273, 6.799674, 3.151635], [7.596714, 4.285225, 4.446639], [7.59483, 6.779111, 13.825283], [1.896911, 8.499331, 13.189698], [5.695179, 5.952739, 12.274457], [7.595577, 7.673248, 11.379091], [7.595897, 5.105209, 10.598801], [5.697724, 6.800717, 9.713625], [7.595405, 8.494233, 8.829041], [7.595753, 5.937596, 8.037497], [1.879976, 7.648045, 7.1444], [5.700608, 5.104214, 6.250135], [7.595972, 6.839142, 5.450737]]}}, {"cell": "Σ5(210) tilt boundary with one Si", "site": "interstitial, 9 neighbours at 2.26–2.70 Å and the next at 3.12", "energy_from_the_grain_eV": -0.934, "k_mesh": [4, 4, 2], "energy_eV": -565173.3248748844, "stress_GPa": [[1.0241, 0.0014, 0.0066], [0.0014, 1.516, 0.0876], [0.0066, 0.0876, -3.5182]], "total_site_moment_bohr_magnetons": 0.0, "start_made_by": "relaxation in the learned potential PET-OMat", "start_angstrom": {"symbols": ["Rh", "Rh", "Rh", "Rh", "Rh", "Rh", "Rh", "Rh", "Rh", "Rh", "Rh", "Rh", "Rh", "Rh", "Rh", "Rh", "Rh", "Rh", "Rh", "Rh", "Rh", "Rh", "Rh", "Rh", "Rh", "Rh", "Rh", "Rh", "Rh", "Rh", "Rh", "Rh", "Rh", "Rh", "Rh", "Rh", "Rh", "Rh", "Rh", "Rh", "Rh", "Rh", "Rh", "Rh", "Rh", "Rh", "Rh", "Rh", "Rh", "Rh", "Rh", "Rh", "Rh", "Rh", "Rh", "Rh", "Rh", "Rh", "Rh", "Rh", "Rh", "Rh", "Rh", "Rh", "Rh", "Rh", "Rh", "Rh", "Rh", "Rh", "Rh", "Rh", "Rh", "Rh", "Rh", "Rh", "Rh", "Rh", "Rh", "Rh", "Rh", "Rh", "Rh", "Rh", "Rh", "Rh", "Rh", "Rh", "Si"], "cell": [[7.5994, 0.0, 0.0], [0.0, 8.496387, 0.0], [1.89985, 0.849639, 19.427952]], "positions": [[7.579836, 0.830526, 15.010242], [1.896375, 2.535807, 16.198954], [7.58504, 4.242109, 16.888092], [7.593637, 1.709853, 17.760073], [1.896531, 3.418549, 18.644542], [9.49594, 0.879708, 19.54143], [1.897721, 1.702935, 0.861836], [3.79684, 3.427538, 1.755773], [3.796857, 0.870396, 2.631046], [1.901635, 2.593442, 3.274367], [1.898724, 8.514162, 4.459515], [1.89532, 2.519211, 13.817987], [3.807717, 4.22438, 13.163351], [7.592869, 1.704702, 12.238663], [1.894504, 3.412697, 11.368853], [1.894518, 0.862918, 10.524274], [7.593477, 2.549859, 9.70432], [1.894721, 4.247471, 8.830389], [1.89467, 1.682408, 8.034112], [3.797417, 3.402051, 7.169325], [7.592947, 0.857268, 6.253168], [1.894853, 2.58233, 5.629759], [1.895295, 5.057597, 15.004929], [3.875364, 6.77045, 16.233062], [1.895948, 8.548234, 17.003726], [1.896981, 5.9321, 17.747749], [3.80263, 7.67272, 18.673513], [3.786028, 5.110093, 19.473992], [3.796328, 5.94657, 0.873244], [5.695558, 7.677795, 1.770144], [5.698296, 5.115715, 2.631607], [3.796832, 6.841212, 3.281024], [3.795687, 4.26922, 4.451986], [3.865931, 6.749091, 13.787394], [5.693776, 8.495453, 13.140553], [1.894967, 5.927299, 12.25349], [3.799258, 7.666218, 11.343965], [3.783608, 5.092186, 10.586283], [1.89451, 6.794546, 9.709732], [3.79604, 8.497045, 8.822031], [3.791989, 5.92199, 8.056851], [5.6953, 7.648735, 7.167707], [1.894494, 5.104938, 6.261038], [3.793308, 6.820238, 5.637743], [3.809854, 0.831357, 15.010282], [5.696137, 2.52863, 16.197207], [3.806995, 4.241875, 16.88846], [3.799195, 1.71018, 17.759759], [5.69648, 3.410262, 18.647619], [5.696499, 0.866686, 19.479254], [5.695209, 1.703705, 0.863465], [7.596592, 3.425963, 1.760522], [7.596443, 0.874378, 2.66293], [5.691847, 2.596111, 3.276045], [5.692361, 8.514544, 4.457058], [5.694275, 2.508977, 13.818023], [7.581591, 4.224091, 13.164156], [3.796606, 1.705151, 12.238318], [5.694222, 3.408254, 11.365632], [5.694224, 0.850499, 10.583782], [3.79496, 2.549738, 9.703989], [5.694686, 4.248667, 8.830507], [5.694632, 1.678124, 8.056607], [7.592487, 3.40177, 7.1692], [3.79634, 0.856937, 6.253854], [5.694309, 2.574474, 5.632291], [5.694201, 5.120076, 15.013613], [7.517082, 6.770722, 16.232859], [5.695497, 8.515115, 16.914189], [5.696222, 5.91359, 17.822627], [7.589674, 7.672791, 18.673639], [7.607007, 5.110074, 19.473876], [7.596328, 5.947085, 0.857635], [1.898068, 7.677717, 1.77046], [1.895428, 5.11527, 2.631823], [7.596305, 6.834946, 3.277733], [7.594934, 4.266647, 4.455036], [7.523115, 6.74948, 13.787272], [1.894845, 8.531172, 13.041779], [5.694805, 5.91725, 12.181553], [7.589261, 7.666753, 11.343539], [7.605084, 5.092202, 10.586083], [5.694362, 6.795624, 9.696209], [7.593102, 8.497215, 8.821796], [7.597056, 5.922359, 8.055779], [1.894917, 7.648689, 7.170288], [5.695096, 5.104106, 6.260875], [7.5956, 6.822274, 5.634221], [1.895406, 7.448143, 15.025524]]}, "relaxed_by_dft_angstrom": {"symbols": ["Rh", "Rh", "Rh", "Rh", "Rh", "Rh", "Rh", "Rh", "Rh", "Rh", "Rh", "Rh", "Rh", "Rh", "Rh", "Rh", "Rh", "Rh", "Rh", "Rh", "Rh", "Rh", "Rh", "Rh", "Rh", "Rh", "Rh", "Rh", "Rh", "Rh", "Rh", "Rh", "Rh", "Rh", "Rh", "Rh", "Rh", "Rh", "Rh", "Rh", "Rh", "Rh", "Rh", "Rh", "Rh", "Rh", "Rh", "Rh", "Rh", "Rh", "Rh", "Rh", "Rh", "Rh", "Rh", "Rh", "Rh", "Rh", "Rh", "Rh", "Rh", "Rh", "Rh", "Rh", "Rh", "Rh", "Rh", "Rh", "Rh", "Rh", "Rh", "Rh", "Rh", "Rh", "Rh", "Rh", "Rh", "Rh", "Rh", "Rh", "Rh", "Rh", "Rh", "Rh", "Rh", "Rh", "Rh", "Rh", "Si"], "cell": [[7.5994, 0.0, 0.0], [0.0, 8.496387, 0.0], [1.89985, 0.849639, 19.427952]], "positions": [[7.571172, 0.83853, 15.010782], [1.896206, 2.53988, 16.200221], [7.588638, 4.238774, 16.891107], [7.593432, 1.705855, 17.758116], [1.895873, 3.419416, 18.644725], [9.495044, 0.874847, 19.538444], [1.894344, 1.702286, 0.86173], [3.795593, 3.429444, 1.753741], [3.796123, 0.870919, 2.631473], [1.90258, 2.596095, 3.275556], [1.900286, 8.514872, 4.458158], [1.894712, 2.523862, 13.820872], [3.804345, 4.221158, 13.159974], [7.593271, 1.702153, 12.242953], [1.895228, 3.412883, 11.367255], [1.89502, 0.856769, 10.529277], [7.595986, 2.550015, 9.703806], [1.895287, 4.247611, 8.827329], [1.895153, 1.685003, 8.031292], [3.798367, 3.403844, 7.167162], [7.592438, 0.857759, 6.246572], [1.895219, 2.583155, 5.630166], [1.895552, 5.052872, 15.002296], [3.877567, 6.766525, 16.234104], [1.895862, 8.547337, 17.002569], [1.896039, 5.938394, 17.751463], [3.803284, 7.675214, 18.674994], [3.784471, 5.109089, 19.475966], [3.795682, 5.943693, 0.873872], [5.694385, 7.680295, 1.772264], [5.697497, 5.116389, 2.634544], [3.796016, 6.841209, 3.280926], [3.79493, 4.271044, 4.45414], [3.870561, 6.745791, 13.787245], [5.694948, 8.494181, 13.137753], [1.895165, 5.933077, 12.250854], [3.800844, 7.666245, 11.342281], [3.782876, 5.091918, 10.585747], [1.895126, 6.796084, 9.706557], [3.796023, 8.498057, 8.818891], [3.793554, 5.921894, 8.056355], [5.695528, 7.650903, 7.166321], [1.8949, 5.105078, 6.257041], [3.794284, 6.820771, 5.638408], [3.819027, 0.838149, 15.012065], [5.695914, 2.529223, 16.199887], [3.802632, 4.239055, 16.890548], [3.798237, 1.705641, 17.757988], [5.696111, 3.411754, 18.645637], [5.696203, 0.86827, 19.481745], [5.697552, 1.703626, 0.864467], [7.596135, 3.426472, 1.761353], [7.595959, 0.877354, 2.66982], [5.68994, 2.597852, 3.277133], [5.690979, 8.513798, 4.455341], [5.694789, 2.512994, 13.817693], [7.585782, 4.221402, 13.158969], [3.796143, 1.702192, 12.243411], [5.694487, 3.409027, 11.36597], [5.6947, 0.852278, 10.584223], [3.793786, 2.5497, 9.703737], [5.694996, 4.249684, 8.83124], [5.695109, 1.677753, 8.057847], [7.591718, 3.403679, 7.166794], [3.797695, 0.856811, 6.250251], [5.694709, 2.576771, 5.632281], [5.695191, 5.106769, 15.013871], [7.513884, 6.765774, 16.234063], [5.695918, 8.510484, 16.91676], [5.695654, 5.911251, 17.815137], [7.588324, 7.675156, 18.675295], [7.607064, 5.109367, 19.476566], [7.595952, 5.946004, 0.86003], [1.897641, 7.680655, 1.771335], [1.894805, 5.116274, 2.633926], [7.596069, 6.838069, 3.279029], [7.596355, 4.267989, 4.454358], [7.519157, 6.746099, 13.787302], [1.895241, 8.530925, 13.043993], [5.694778, 5.9131, 12.190606], [7.588628, 7.666238, 11.342262], [7.606672, 5.091698, 10.585679], [5.695008, 6.795263, 9.696128], [7.594032, 8.498611, 8.81811], [7.596498, 5.921917, 8.056267], [1.894598, 7.651495, 7.166861], [5.695253, 5.105658, 6.257967], [7.595377, 6.821513, 5.635264], [1.895502, 7.444456, 15.024689]]}}, {"cell": "Σ5(210) tilt boundary with one Si", "site": "in place of one Rh, 0.1 Å from site 1, with like sites only 2.37 Å apart, 10 neighbours at 2.29–2.94 Å and the next at 3.49", "energy_from_the_grain_eV": -0.927, "k_mesh": [4, 4, 2], "energy_eV": -558758.116910967, "stress_GPa": [[2.9936, 0.0016, 0.0019], [0.0016, 3.4095, 0.0348], [0.0019, 0.0348, 0.7693]], "total_site_moment_bohr_magnetons": 0.0, "start_made_by": "relaxation in the learned potential PET-OMat", "start_angstrom": {"symbols": ["Rh", "Rh", "Rh", "Rh", "Rh", "Rh", "Rh", "Rh", "Rh", "Rh", "Rh", "Rh", "Rh", "Rh", "Rh", "Rh", "Rh", "Rh", "Rh", "Rh", "Rh", "Rh", "Rh", "Rh", "Rh", "Rh", "Rh", "Rh", "Rh", "Rh", "Rh", "Rh", "Rh", "Rh", "Rh", "Rh", "Rh", "Rh", "Rh", "Rh", "Rh", "Rh", "Rh", "Rh", "Rh", "Rh", "Rh", "Rh", "Rh", "Rh", "Rh", "Rh", "Rh", "Rh", "Rh", "Si", "Rh", "Rh", "Rh", "Rh", "Rh", "Rh", "Rh", "Rh", "Rh", "Rh", "Rh", "Rh", "Rh", "Rh", "Rh", "Rh", "Rh", "Rh", "Rh", "Rh", "Rh", "Rh", "Rh", "Rh", "Rh", "Rh", "Rh", "Rh", "Rh", "Rh", "Rh", "Rh"], "cell": [[7.5994, 0.0, 0.0], [0.0, 8.496387, 0.0], [1.89985, 0.849639, 19.427952]], "positions": [[7.602356, 0.840994, 15.018168], [1.898018, 2.584985, 16.192961], [7.593221, 4.287709, 16.839049], [7.580388, 1.734609, 17.687603], [1.897983, 3.454783, 18.621256], [9.497593, 0.897183, 19.426525], [1.899972, 1.727391, 0.821523], [3.798545, 3.44349, 1.718578], [3.79836, 0.887499, 2.595122], [1.901444, 2.614604, 3.258265], [1.896432, 8.51839, 4.444209], [1.895558, 2.497318, 13.832805], [3.826415, 4.201367, 13.252395], [7.579101, 1.678304, 12.336038], [1.895063, 3.396428, 11.4149], [1.895514, 0.817062, 10.605785], [7.594492, 2.527233, 9.750698], [1.89609, 4.219148, 8.865336], [1.895759, 1.657757, 8.07849], [3.794301, 3.376044, 7.190639], [7.594701, 0.833184, 6.278032], [1.895476, 2.548877, 5.632303], [1.89564, 5.105074, 15.014814], [3.799055, 6.816868, 16.193196], [1.897917, 8.54139, 16.841343], [1.898122, 5.979218, 17.721819], [3.797002, 7.704612, 18.617574], [3.798623, 5.136549, 19.430326], [3.797719, 5.975969, 0.832857], [5.70037, 7.699648, 1.731748], [5.697571, 5.13576, 2.600463], [3.798094, 6.867088, 3.262233], [3.797603, 4.267411, 4.437758], [3.791003, 6.744423, 13.82757], [5.695314, 8.480809, 13.22395], [1.895666, 5.93957, 12.277005], [3.792503, 7.639925, 11.40773], [3.795661, 5.064691, 10.633049], [1.895402, 6.768701, 9.734854], [3.790471, 8.476968, 8.868974], [3.794819, 5.901298, 8.085243], [5.695838, 7.62946, 7.198671], [1.896888, 5.082123, 6.275048], [3.795563, 6.794977, 5.636589], [3.788217, 0.841306, 15.018149], [5.697316, 2.558835, 15.999763], [3.80161, 4.288082, 16.839493], [3.815374, 1.734469, 17.687124], [5.697728, 3.439638, 18.58851], [5.697969, 0.894576, 19.424847], [5.69585, 1.727864, 0.822896], [7.597427, 3.449343, 1.737512], [7.597788, 0.890428, 2.598935], [5.694527, 2.615823, 3.260867], [5.696854, 8.517801, 4.447866], [5.694669, 2.502591, 13.709113], [7.56523, 4.202408, 13.250711], [3.811622, 1.678158, 12.335544], [5.695232, 3.39301, 11.422606], [5.694973, 0.820412, 10.645239], [3.795892, 2.527223, 9.7503], [5.695472, 4.225585, 8.84884], [5.695718, 1.654567, 8.094519], [7.59768, 3.37669, 7.190617], [3.796558, 0.833493, 6.277559], [5.695777, 2.543784, 5.636262], [5.695991, 5.130587, 15.020534], [7.59635, 6.816844, 16.193453], [5.697593, 8.54469, 16.834623], [5.697757, 5.969788, 17.721927], [7.59863, 7.704567, 18.617881], [7.597139, 5.136495, 19.430175], [7.597647, 5.976514, 0.835203], [1.895967, 7.699462, 1.731612], [1.898807, 5.135529, 2.599936], [7.597535, 6.867236, 3.263611], [7.595253, 4.26854, 4.448467], [7.599406, 6.744865, 13.827509], [1.89582, 8.475321, 13.205856], [5.695335, 5.911724, 12.295702], [7.597376, 7.640391, 11.407789], [7.594793, 5.064666, 10.633204], [5.695351, 6.769513, 9.748076], [7.600732, 8.476975, 8.869199], [7.596246, 5.901349, 8.085994], [1.896363, 7.6259, 7.190543], [5.694766, 5.079291, 6.287484], [7.595401, 6.794269, 5.637461]]}, "relaxed_by_dft_angstrom": {"symbols": ["Rh", "Rh", "Rh", "Rh", "Rh", "Rh", "Rh", "Rh", "Rh", "Rh", "Rh", "Rh", "Rh", "Rh", "Rh", "Rh", "Rh", "Rh", "Rh", "Rh", "Rh", "Rh", "Rh", "Rh", "Rh", "Rh", "Rh", "Rh", "Rh", "Rh", "Rh", "Rh", "Rh", "Rh", "Rh", "Rh", "Rh", "Rh", "Rh", "Rh", "Rh", "Rh", "Rh", "Rh", "Rh", "Rh", "Rh", "Rh", "Rh", "Rh", "Rh", "Rh", "Rh", "Rh", "Rh", "Si", "Rh", "Rh", "Rh", "Rh", "Rh", "Rh", "Rh", "Rh", "Rh", "Rh", "Rh", "Rh", "Rh", "Rh", "Rh", "Rh", "Rh", "Rh", "Rh", "Rh", "Rh", "Rh", "Rh", "Rh", "Rh", "Rh", "Rh", "Rh", "Rh", "Rh", "Rh", "Rh"], "cell": [[7.5994, 0.0, 0.0], [0.0, 8.496387, 0.0], [1.89985, 0.849639, 19.427952]], "positions": [[7.60364, 0.844961, 15.016566], [1.897778, 2.594943, 16.196779], [7.594594, 4.290432, 16.837771], [7.576175, 1.735973, 17.681417], [1.897401, 3.458297, 18.621641], [9.496886, 0.898915, 19.425012], [1.89948, 1.730216, 0.8193], [3.797354, 3.449746, 1.724703], [3.798032, 0.889316, 2.593981], [1.899321, 2.616128, 3.258102], [1.897897, 8.520299, 4.441047], [1.895842, 2.49498, 13.837974], [3.824414, 4.199708, 13.256745], [7.573425, 1.672951, 12.342197], [1.896076, 3.390116, 11.414497], [1.895811, 0.814063, 10.609576], [7.594586, 2.52661, 9.752811], [1.896531, 4.215023, 8.869249], [1.895927, 1.652232, 8.081416], [3.794423, 3.375496, 7.187948], [7.593957, 0.828928, 6.2775], [1.895759, 2.543541, 5.632025], [1.896352, 5.101442, 15.010422], [3.800967, 6.820325, 16.194962], [1.897161, 8.543334, 16.838644], [1.897477, 5.982314, 17.719411], [3.795627, 7.710553, 18.61684], [3.799567, 5.139286, 19.429168], [3.796741, 5.977757, 0.833059], [5.701113, 7.705734, 1.73141], [5.697423, 5.138301, 2.599669], [3.798477, 6.871836, 3.261983], [3.796781, 4.270252, 4.434921], [3.787393, 6.742099, 13.827532], [5.69577, 8.478528, 13.222479], [1.896024, 5.938131, 12.287663], [3.79613, 7.640198, 11.406841], [3.795014, 5.061554, 10.63901], [1.896079, 6.76544, 9.735078], [3.790908, 8.472897, 8.867137], [3.79579, 5.896932, 8.088491], [5.696043, 7.627336, 7.199524], [1.897109, 5.075967, 6.27632], [3.794661, 6.790547, 5.636036], [3.789059, 0.845597, 15.01634], [5.696787, 2.556939, 15.997228], [3.799521, 4.290436, 16.837864], [3.817949, 1.735893, 17.681436], [5.697453, 3.444901, 18.586766], [5.697142, 0.898031, 19.425747], [5.695136, 1.731045, 0.820205], [7.596967, 3.453323, 1.735283], [7.596658, 0.894516, 2.600762], [5.695478, 2.618343, 3.260243], [5.696161, 8.52235, 4.443445], [5.695372, 2.502762, 13.70332], [7.567088, 4.199632, 13.25669], [3.817891, 1.673269, 12.341207], [5.695763, 3.39428, 11.424471], [5.695838, 0.822078, 10.644021], [3.797082, 2.526289, 9.75234], [5.695799, 4.221391, 8.845416], [5.696437, 1.651499, 8.093893], [7.597663, 3.37582, 7.188534], [3.797985, 0.829999, 6.279251], [5.696155, 2.540634, 5.634936], [5.696256, 5.124559, 15.028932], [7.594071, 6.82041, 16.195145], [5.697086, 8.540816, 16.842309], [5.697167, 5.970343, 17.719334], [7.598555, 7.710519, 18.617161], [7.594807, 5.139606, 19.430081], [7.597332, 5.978015, 0.835386], [1.89357, 7.70537, 1.731329], [1.89738, 5.137311, 2.600844], [7.59593, 6.87343, 3.26439], [7.597041, 4.268481, 4.44556], [7.603447, 6.741997, 13.827456], [1.896256, 8.479275, 13.200908], [5.69561, 5.910369, 12.292425], [7.594996, 7.640075, 11.406949], [7.596312, 5.061367, 10.638978], [5.695907, 6.76356, 9.74681], [7.600894, 8.47276, 8.867241], [7.596319, 5.896915, 8.088897], [1.896429, 7.62592, 7.185579], [5.695311, 5.075968, 6.280743], [7.597389, 6.787769, 5.636291]]}}, {"cell": "clean Σ9(221) tilt boundary", "k_mesh": [4, 4, 2], "energy_eV": -615856.3910071611, "stress_GPa": [[0.2942, -0.0, -0.0], [-0.0, -0.4854, -0.0], [-0.0, -0.0, -0.7075]], "total_site_moment_bohr_magnetons": 0.0, "start_made_by": "relaxation in the learned potential PET-OMat", "start_angstrom": {"symbols": ["Rh", "Rh", "Rh", "Rh", "Rh", "Rh", "Rh", "Rh", "Rh", "Rh", "Rh", "Rh", "Rh", "Rh", "Rh", "Rh", "Rh", "Rh", "Rh", "Rh", "Rh", "Rh", "Rh", "Rh", "Rh", "Rh", "Rh", "Rh", "Rh", "Rh", "Rh", "Rh", "Rh", "Rh", "Rh", "Rh", "Rh", "Rh", "Rh", "Rh", "Rh", "Rh", "Rh", "Rh", "Rh", "Rh", "Rh", "Rh", "Rh", "Rh", "Rh", "Rh", "Rh", "Rh", "Rh", "Rh", "Rh", "Rh", "Rh", "Rh", "Rh", "Rh", "Rh", "Rh", "Rh", "Rh", "Rh", "Rh", "Rh", "Rh", "Rh", "Rh", "Rh", "Rh", "Rh", "Rh", "Rh", "Rh", "Rh", "Rh", "Rh", "Rh", "Rh", "Rh", "Rh", "Rh", "Rh", "Rh", "Rh", "Rh", "Rh", "Rh", "Rh", "Rh", "Rh", "Rh"], "cell": [[8.060381, -0.0, -0.0], [-0.0, 8.060381, -0.0], [0.0, 0.0, 20.782022]], "positions": [[3.3586, 7.579174, 16.051456], [4.701997, 1.852554, 16.621307], [3.3586, 4.03587, 17.299337], [4.701997, 6.291034, 17.965432], [3.3586, 0.482644, 18.555604], [4.701997, 2.700612, 19.188815], [3.3586, 4.92499, 19.835748], [4.701997, 7.198304, 20.455529], [0.671807, 1.362302, 0.320441], [2.015203, 3.58027, 0.953652], [0.671807, 5.832261, 1.543824], [2.015203, 0.027043, 2.209919], [0.671807, 2.21036, 2.887949], [2.015203, 4.54412, 3.4578], [0.671807, 6.694467, 4.010562], [2.015203, 2.664277, 5.107683], [2.015203, 5.428828, 15.498694], [3.3586, 1.398637, 14.401573], [2.015203, 3.548984, 13.848811], [3.3586, 5.882744, 13.27896], [2.015203, 8.066061, 12.600929], [3.3586, 2.260843, 11.934835], [2.015203, 4.512834, 11.344663], [3.3586, 6.730802, 10.711452], [2.015203, 0.8948, 10.064519], [3.3586, 3.168114, 9.444737], [2.015203, 5.392493, 8.797804], [3.3586, 7.61046, 8.164593], [2.015203, 1.80207, 7.574421], [3.3586, 4.057234, 6.908327], [2.015203, 6.240551, 6.230296], [3.3586, 0.51393, 5.660445], [6.045394, 7.579174, 16.051456], [7.388791, 1.852554, 16.621307], [6.045394, 4.03587, 17.299337], [7.388791, 6.291034, 17.965432], [6.045394, 0.482644, 18.555604], [7.388791, 2.700612, 19.188815], [6.045394, 4.92499, 19.835748], [7.388791, 7.198304, 20.455529], [3.3586, 1.362302, 0.320441], [4.701997, 3.58027, 0.953652], [3.3586, 5.832261, 1.543824], [4.701997, 0.027043, 2.209919], [3.3586, 2.21036, 2.887949], [4.701997, 4.54412, 3.4578], [3.3586, 6.694467, 4.010562], [4.701997, 2.664277, 5.107683], [4.701997, 5.428828, 15.498694], [6.045394, 1.398637, 14.401573], [4.701997, 3.548984, 13.848811], [6.045394, 5.882744, 13.27896], [4.701997, 8.066061, 12.600929], [6.045394, 2.260843, 11.934835], [4.701997, 4.512834, 11.344663], [6.045394, 6.730802, 10.711452], [4.701997, 0.8948, 10.064519], [6.045394, 3.168114, 9.444737], [4.701997, 5.392493, 8.797804], [6.045394, 7.61046, 8.164593], [4.701997, 1.80207, 7.574421], [6.045394, 4.057234, 6.908327], [4.701997, 6.240551, 6.230296], [6.045394, 0.51393, 5.660445], [0.671807, 7.579174, 16.051456], [2.015203, 1.852554, 16.621307], [0.671807, 4.03587, 17.299337], [2.015203, 6.291034, 17.965432], [0.671807, 0.482644, 18.555604], [2.015203, 2.700612, 19.188815], [0.671807, 4.92499, 19.835748], [2.015203, 7.198304, 20.455529], [6.045394, 1.362302, 0.320441], [7.388791, 3.58027, 0.953652], [6.045394, 5.832261, 1.543824], [7.388791, 0.027043, 2.209919], [6.045394, 2.21036, 2.887949], [7.388791, 4.54412, 3.4578], [6.045394, 6.694467, 4.010562], [7.388791, 2.664277, 5.107683], [7.388791, 5.428828, 15.498694], [0.671807, 1.398637, 14.401573], [7.388791, 3.548984, 13.848811], [0.671807, 5.882744, 13.27896], [7.388791, 8.066061, 12.600929], [0.671807, 2.260843, 11.934835], [7.388791, 4.512834, 11.344663], [0.671807, 6.730802, 10.711452], [7.388791, 0.8948, 10.064519], [0.671807, 3.168114, 9.444737], [7.388791, 5.392493, 8.797804], [0.671807, 7.61046, 8.164593], [7.388791, 1.80207, 7.574421], [0.671807, 4.057234, 6.908327], [7.388791, 6.240551, 6.230296], [0.671807, 0.51393, 5.660445]]}, "relaxed_by_dft_angstrom": {"symbols": ["Rh", "Rh", "Rh", "Rh", "Rh", "Rh", "Rh", "Rh", "Rh", "Rh", "Rh", "Rh", "Rh", "Rh", "Rh", "Rh", "Rh", "Rh", "Rh", "Rh", "Rh", "Rh", "Rh", "Rh", "Rh", "Rh", "Rh", "Rh", "Rh", "Rh", "Rh", "Rh", "Rh", "Rh", "Rh", "Rh", "Rh", "Rh", "Rh", "Rh", "Rh", "Rh", "Rh", "Rh", "Rh", "Rh", "Rh", "Rh", "Rh", "Rh", "Rh", "Rh", "Rh", "Rh", "Rh", "Rh", "Rh", "Rh", "Rh", "Rh", "Rh", "Rh", "Rh", "Rh", "Rh", "Rh", "Rh", "Rh", "Rh", "Rh", "Rh", "Rh", "Rh", "Rh", "Rh", "Rh", "Rh", "Rh", "Rh", "Rh", "Rh", "Rh", "Rh", "Rh", "Rh", "Rh", "Rh", "Rh", "Rh", "Rh", "Rh", "Rh", "Rh", "Rh", "Rh", "Rh"], "cell": [[8.060381, 0.0, 0.0], [0.0, 8.060381, 0.0], [0.0, 0.0, 20.782022]], "positions": [[3.3586, 7.581341, 16.048625], [4.701997, 1.863163, 16.630248], [3.3586, 4.046292, 17.308897], [4.701997, 6.29341, 17.966564], [3.3586, 0.483321, 18.555436], [4.701997, 2.701338, 19.191984], [3.3586, 4.923671, 19.841101], [4.701997, 7.199623, 20.450177], [0.671807, 1.361575, 0.317271], [2.015203, 3.579593, 0.95382], [0.671807, 5.829884, 1.542692], [2.015203, 0.016621, 2.200359], [0.671807, 2.199751, 2.879008], [2.015203, 4.541954, 3.460631], [0.671807, 6.699629, 4.013869], [2.015203, 2.669439, 5.104376], [2.015203, 5.423666, 15.495387], [3.3586, 1.393475, 14.40488], [2.015203, 3.551151, 13.851642], [3.3586, 5.893353, 13.270019], [2.015203, 8.076483, 12.59137], [3.3586, 2.26322, 11.933703], [2.015203, 4.513511, 11.344831], [3.3586, 6.731529, 10.708282], [2.015203, 0.893481, 10.059166], [3.3586, 3.169433, 9.45009], [2.015203, 5.391766, 8.800973], [3.3586, 7.609784, 8.164425], [2.015203, 1.799694, 7.575553], [3.3586, 4.046812, 6.917886], [2.015203, 6.229941, 6.239237], [3.3586, 0.511763, 5.657614], [6.045394, 7.581341, 16.048625], [7.388791, 1.863163, 16.630248], [6.045394, 4.046292, 17.308897], [7.388791, 6.29341, 17.966564], [6.045394, 0.483321, 18.555436], [7.388791, 2.701338, 19.191984], [6.045394, 4.923671, 19.841101], [7.388791, 7.199623, 20.450177], [3.3586, 1.361575, 0.317271], [4.701997, 3.579593, 0.95382], [3.3586, 5.829884, 1.542692], [4.701997, 0.016621, 2.200359], [3.3586, 2.199751, 2.879008], [4.701997, 4.541954, 3.460631], [3.3586, 6.699629, 4.013869], [4.701997, 2.669439, 5.104376], [4.701997, 5.423666, 15.495387], [6.045394, 1.393475, 14.40488], [4.701997, 3.551151, 13.851642], [6.045394, 5.893353, 13.270019], [4.701997, 8.076483, 12.59137], [6.045394, 2.26322, 11.933703], [4.701997, 4.513511, 11.344831], [6.045394, 6.731529, 10.708282], [4.701997, 0.893481, 10.059166], [6.045394, 3.169433, 9.45009], [4.701997, 5.391766, 8.800973], [6.045394, 7.609784, 8.164425], [4.701997, 1.799694, 7.575553], [6.045394, 4.046812, 6.917886], [4.701997, 6.229941, 6.239237], [6.045394, 0.511763, 5.657614], [0.671807, 7.581341, 16.048625], [2.015203, 1.863163, 16.630248], [0.671807, 4.046292, 17.308897], [2.015203, 6.29341, 17.966564], [0.671807, 0.483321, 18.555436], [2.015203, 2.701338, 19.191984], [0.671807, 4.923671, 19.841101], [2.015203, 7.199623, 20.450177], [6.045394, 1.361575, 0.317271], [7.388791, 3.579593, 0.95382], [6.045394, 5.829884, 1.542692], [7.388791, 0.016621, 2.200359], [6.045394, 2.199751, 2.879008], [7.388791, 4.541954, 3.460631], [6.045394, 6.699629, 4.013869], [7.388791, 2.669439, 5.104376], [7.388791, 5.423666, 15.495387], [0.671807, 1.393475, 14.40488], [7.388791, 3.551151, 13.851642], [0.671807, 5.893353, 13.270019], [7.388791, 8.076483, 12.59137], [0.671807, 2.26322, 11.933703], [7.388791, 4.513511, 11.344831], [0.671807, 6.731529, 10.708282], [7.388791, 0.893481, 10.059166], [0.671807, 3.169433, 9.45009], [7.388791, 5.391766, 8.800973], [0.671807, 7.609784, 8.164425], [7.388791, 1.799694, 7.575553], [0.671807, 4.046812, 6.917886], [7.388791, 6.229941, 6.239237], [0.671807, 0.511763, 5.657614]]}}, {"cell": "Σ9(221) tilt boundary with one Si", "site": "interstitial, with like sites only 2.69 Å apart, 8 neighbours at 2.22–2.51 Å and the next at 3.35", "energy_from_the_grain_eV": -0.631, "k_mesh": [4, 4, 2], "energy_eV": -616497.3860402376, "stress_GPa": [[-1.2323, -0.0, -0.0], [-0.0, -2.3433, 0.1682], [-0.0, 0.1682, -4.3723]], "total_site_moment_bohr_magnetons": 0.0, "start_made_by": "relaxation in the learned potential PET-OMat", "start_angstrom": {"symbols": ["Rh", "Rh", "Rh", "Rh", "Rh", "Rh", "Rh", "Rh", "Rh", "Rh", "Rh", "Rh", "Rh", "Rh", "Rh", "Rh", "Rh", "Rh", "Rh", "Rh", "Rh", "Rh", "Rh", "Rh", "Rh", "Rh", "Rh", "Rh", "Rh", "Rh", "Rh", "Rh", "Rh", "Rh", "Rh", "Rh", "Rh", "Rh", "Rh", "Rh", "Rh", "Rh", "Rh", "Rh", "Rh", "Rh", "Rh", "Rh", "Rh", "Rh", "Rh", "Rh", "Rh", "Rh", "Rh", "Rh", "Rh", "Rh", "Rh", "Rh", "Rh", "Rh", "Rh", "Rh", "Rh", "Rh", "Rh", "Rh", "Rh", "Rh", "Rh", "Rh", "Rh", "Rh", "Rh", "Rh", "Rh", "Rh", "Rh", "Rh", "Rh", "Rh", "Rh", "Rh", "Rh", "Rh", "Rh", "Rh", "Rh", "Rh", "Rh", "Rh", "Rh", "Rh", "Rh", "Rh", "Si"], "cell": [[8.060381, 0.0, 0.0], [0.0, 8.060381, 0.0], [0.0, 0.0, 20.782022]], "positions": [[3.263338, 7.646317, 16.248657], [4.702471, 1.881426, 16.674837], [3.344145, 4.066963, 17.371395], [4.702471, 6.286461, 18.053679], [3.365482, 0.509601, 18.654821], [4.702471, 2.71623, 19.242307], [3.355597, 4.928667, 19.895465], [4.702471, 7.210057, 20.508284], [0.67228, 1.370994, 0.359319], [2.016539, 3.585271, 1.002625], [0.67228, 5.83851, 1.57983], [2.015163, 0.028217, 2.235624], [0.67228, 2.203096, 2.909956], [2.015048, 4.556664, 3.491596], [0.67228, 6.708143, 4.0313], [2.013964, 2.685603, 5.112867], [2.008792, 5.431191, 15.527081], [3.339211, 1.423401, 14.425842], [2.007261, 3.596382, 13.818131], [3.339071, 5.850223, 13.213753], [1.996078, 8.102943, 12.576944], [3.346273, 2.300278, 11.896237], [1.999812, 4.529782, 11.296687], [3.349906, 6.75654, 10.659676], [2.015016, 0.917699, 10.041209], [3.356525, 3.195285, 9.419363], [2.012535, 5.417059, 8.780536], [3.355246, 7.634698, 8.137754], [2.014094, 1.818475, 7.561542], [3.357241, 4.07349, 6.903858], [2.014215, 6.250715, 6.23871], [3.35741, 0.534826, 5.635489], [6.141604, 7.646317, 16.248657], [7.389423, 1.891139, 16.669779], [6.060797, 4.066963, 17.371395], [7.400466, 6.279389, 18.044202], [6.03946, 0.509601, 18.654821], [7.394122, 2.712256, 19.243579], [6.049344, 4.928667, 19.895465], [7.394106, 7.211028, 20.500468], [3.35749, 1.377929, 0.37125], [4.702471, 3.58963, 0.99635], [3.357732, 5.838823, 1.578181], [4.702471, 0.026797, 2.236991], [3.358033, 2.204944, 2.91336], [4.702471, 4.559593, 3.484878], [3.358007, 6.705282, 4.030546], [4.702471, 2.690363, 5.105618], [4.702471, 5.290967, 15.541599], [6.065731, 1.423401, 14.425842], [4.702471, 3.542431, 13.796426], [6.06587, 5.850223, 13.213753], [4.702471, 8.167385, 12.403835], [6.058669, 2.300278, 11.896237], [4.702471, 4.534642, 11.303258], [6.055036, 6.75654, 10.659676], [4.702471, 0.947222, 9.957419], [6.048417, 3.195285, 9.419363], [4.702471, 5.416834, 8.778343], [6.049696, 7.634698, 8.137754], [4.702471, 1.832518, 7.532637], [6.047701, 4.07349, 6.903858], [4.702471, 6.254546, 6.237783], [6.047532, 0.534826, 5.635489], [0.67228, 7.58862, 16.084506], [2.015519, 1.891139, 16.669779], [0.67228, 4.058607, 17.353321], [2.004476, 6.279389, 18.044202], [0.67228, 0.497843, 18.596485], [2.01082, 2.712256, 19.243579], [0.67228, 4.918576, 19.907637], [2.010836, 7.211028, 20.500468], [6.047452, 1.377929, 0.37125], [7.388403, 3.585271, 1.002625], [6.047209, 5.838823, 1.578181], [7.389779, 0.028217, 2.235624], [6.046909, 2.204944, 2.91336], [7.389894, 4.556664, 3.491596], [6.046935, 6.705282, 4.030546], [7.390978, 2.685603, 5.112867], [7.39615, 5.431191, 15.527081], [0.67228, 1.41994, 14.416859], [7.39768, 3.596382, 13.818131], [0.67228, 5.917388, 13.267769], [7.408864, 8.102943, 12.576944], [0.67228, 2.286836, 11.918724], [7.405129, 4.529782, 11.296687], [0.67228, 6.761526, 10.688309], [7.389926, 0.917699, 10.041209], [0.67228, 3.184683, 9.41859], [7.392407, 5.417059, 8.780536], [0.67228, 7.63577, 8.148193], [7.390848, 1.818475, 7.561542], [0.67228, 4.068238, 6.902288], [7.390727, 6.250715, 6.23871], [0.67228, 0.532434, 5.646842], [4.702471, -0.668364, 14.498784]]}, "relaxed_by_dft_angstrom": {"symbols": ["Rh", "Rh", "Rh", "Rh", "Rh", "Rh", "Rh", "Rh", "Rh", "Rh", "Rh", "Rh", "Rh", "Rh", "Rh", "Rh", "Rh", "Rh", "Rh", "Rh", "Rh", "Rh", "Rh", "Rh", "Rh", "Rh", "Rh", "Rh", "Rh", "Rh", "Rh", "Rh", "Rh", "Rh", "Rh", "Rh", "Rh", "Rh", "Rh", "Rh", "Rh", "Rh", "Rh", "Rh", "Rh", "Rh", "Rh", "Rh", "Rh", "Rh", "Rh", "Rh", "Rh", "Rh", "Rh", "Rh", "Rh", "Rh", "Rh", "Rh", "Rh", "Rh", "Rh", "Rh", "Rh", "Rh", "Rh", "Rh", "Rh", "Rh", "Rh", "Rh", "Rh", "Rh", "Rh", "Rh", "Rh", "Rh", "Rh", "Rh", "Rh", "Rh", "Rh", "Rh", "Rh", "Rh", "Rh", "Rh", "Rh", "Rh", "Rh", "Rh", "Rh", "Rh", "Rh", "Rh", "Si"], "cell": [[8.060381, 0.0, 0.0], [0.0, 8.060381, 0.0], [0.0, 0.0, 20.782022]], "positions": [[3.262378, 7.646494, 16.243189], [4.702471, 1.868713, 16.685662], [3.342392, 4.058807, 17.367521], [4.702471, 6.285876, 18.050312], [3.365531, 0.502135, 18.66012], [4.702471, 2.711186, 19.244898], [3.354176, 4.926923, 19.892166], [4.702471, 7.207498, 20.513339], [0.67228, 1.370122, 0.359342], [2.017389, 3.584822, 1.004206], [0.67228, 5.835974, 1.582395], [2.014848, 0.027305, 2.236179], [0.67228, 2.202151, 2.907359], [2.014771, 4.555571, 3.494172], [0.67228, 6.707959, 4.031508], [2.01223, 2.685093, 5.113713], [2.011202, 5.420926, 15.53375], [3.338818, 1.435246, 14.420668], [2.007195, 3.601731, 13.813567], [3.340461, 5.856605, 13.214488], [1.994834, 8.107533, 12.57622], [3.345328, 2.303736, 11.895555], [1.997517, 4.533512, 11.294894], [3.350158, 6.75953, 10.661731], [2.017809, 0.920321, 10.040119], [3.357309, 3.195619, 9.418334], [2.011842, 5.418365, 8.781093], [3.354601, 7.635213, 8.137556], [2.014161, 1.820523, 7.560466], [3.35713, 4.077283, 6.902917], [2.014387, 6.250515, 6.237112], [3.357205, 0.535969, 5.634242], [6.142563, 7.646494, 16.243189], [7.385273, 1.883308, 16.670522], [6.06255, 4.058807, 17.367521], [7.397082, 6.282064, 18.042517], [6.039411, 0.502135, 18.66012], [7.394194, 2.708404, 19.242296], [6.050766, 4.926923, 19.892166], [7.394488, 7.208527, 20.503839], [3.357733, 1.37753, 0.376145], [4.702471, 3.59056, 0.995415], [3.356858, 5.836554, 1.579059], [4.702471, 0.027772, 2.24167], [3.357075, 2.205608, 2.915745], [4.702471, 4.560777, 3.486904], [3.357239, 6.704225, 4.030302], [4.702471, 2.690863, 5.104825], [4.702471, 5.290371, 15.542842], [6.066124, 1.435246, 14.420668], [4.702471, 3.551549, 13.791474], [6.064481, 5.856605, 13.214488], [4.702471, 8.164947, 12.418294], [6.059614, 2.303736, 11.895555], [4.702471, 4.536273, 11.298923], [6.054783, 6.75953, 10.661731], [4.702471, 0.947867, 9.961422], [6.047632, 3.195619, 9.418334], [4.702471, 5.418124, 8.776508], [6.05034, 7.635213, 8.137556], [4.702471, 1.833602, 7.526973], [6.047812, 4.077283, 6.902917], [4.702471, 6.259098, 6.23675], [6.047737, 0.535969, 5.634242], [0.67228, 7.574575, 16.063462], [2.019669, 1.883308, 16.670522], [0.67228, 4.052379, 17.355583], [2.007859, 6.282064, 18.042517], [0.67228, 0.489539, 18.595169], [2.010748, 2.708404, 19.242296], [0.67228, 4.918103, 19.905655], [2.010454, 7.208527, 20.503839], [6.047209, 1.37753, 0.376145], [7.387553, 3.584822, 1.004206], [6.048084, 5.836554, 1.579059], [7.390094, 0.027305, 2.236179], [6.047867, 2.205608, 2.915745], [7.39017, 4.555571, 3.494172], [6.047702, 6.704225, 4.030302], [7.392711, 2.685093, 5.113713], [7.39374, 5.420926, 15.53375], [0.67228, 1.426336, 14.418888], [7.397747, 3.601731, 13.813567], [0.67228, 5.928587, 13.280019], [7.410108, 8.107533, 12.57622], [0.67228, 2.292216, 11.914476], [7.407425, 4.533512, 11.294894], [0.67228, 6.764405, 10.69066], [7.387132, 0.920321, 10.040119], [0.67228, 3.182227, 9.411404], [7.3931, 5.418365, 8.781093], [0.67228, 7.637578, 8.147803], [7.390781, 1.820523, 7.560466], [0.67228, 4.071496, 6.900062], [7.390554, 6.250515, 6.237112], [0.67228, 0.531092, 5.648369], [4.702471, -0.669707, 14.500242]]}}, {"cell": "Σ9(221) tilt boundary with one Si", "site": "in place of one Rh, 0.1 Å from site 1, with like sites only 2.69 Å apart, 10 neighbours at 2.36–2.72 Å and the next at 3.70", "energy_from_the_grain_eV": -0.546, "k_mesh": [4, 4, 2], "energy_eV": -610082.1540812859, "stress_GPa": [[0.3984, -0.0, 0.0], [-0.0, -0.1152, 0.3812], [0.0, 0.3812, 0.6863]], "total_site_moment_bohr_magnetons": 0.0, "start_made_by": "relaxation in the learned potential PET-OMat", "start_angstrom": {"symbols": ["Rh", "Rh", "Rh", "Rh", "Rh", "Rh", "Rh", "Rh", "Rh", "Rh", "Rh", "Rh", "Rh", "Rh", "Rh", "Rh", "Si", "Rh", "Rh", "Rh", "Rh", "Rh", "Rh", "Rh", "Rh", "Rh", "Rh", "Rh", "Rh", "Rh", "Rh", "Rh", "Rh", "Rh", "Rh", "Rh", "Rh", "Rh", "Rh", "Rh", "Rh", "Rh", "Rh", "Rh", "Rh", "Rh", "Rh", "Rh", "Rh", "Rh", "Rh", "Rh", "Rh", "Rh", "Rh", "Rh", "Rh", "Rh", "Rh", "Rh", "Rh", "Rh", "Rh", "Rh", "Rh", "Rh", "Rh", "Rh", "Rh", "Rh", "Rh", "Rh", "Rh", "Rh", "Rh", "Rh", "Rh", "Rh", "Rh", "Rh", "Rh", "Rh", "Rh", "Rh", "Rh", "Rh", "Rh", "Rh", "Rh", "Rh", "Rh", "Rh", "Rh", "Rh", "Rh", "Rh"], "cell": [[8.060381, 0.0, 0.0], [0.0, 8.060381, 0.0], [0.0, 0.0, 20.782022]], "positions": [[3.354032, 7.504965, 15.975209], [4.710299, 1.836823, 16.639374], [3.332378, 4.044248, 17.224576], [4.706471, 6.270316, 17.952291], [3.359003, 0.45794, 18.533596], [4.695986, 2.68375, 19.189586], [3.357644, 4.904372, 19.817499], [4.701599, 7.183888, 20.440075], [0.67461, 1.35162, 0.313577], [2.016147, 3.569431, 0.936093], [0.672123, 5.818356, 1.534933], [2.016147, 0.001477, 2.181722], [0.673831, 2.190017, 2.878971], [2.016147, 4.537342, 3.449271], [0.674739, 6.698405, 4.017062], [2.016147, 2.679083, 5.108809], [2.016147, 5.475778, 15.531201], [3.362476, 1.408251, 14.413054], [2.016147, 3.623988, 14.067335], [3.343931, 5.954738, 13.390117], [2.016147, 8.110045, 12.593148], [3.349303, 2.291571, 11.95261], [2.016147, 4.550031, 11.438118], [3.357637, 6.752365, 10.728497], [2.016147, 0.919494, 10.074065], [3.353634, 3.198277, 9.473404], [2.016147, 5.409541, 8.827983], [3.358916, 7.628311, 8.181143], [2.016147, 1.820124, 7.587653], [3.35821, 4.062765, 6.928679], [2.016147, 6.246762, 6.257265], [3.358941, 0.519294, 5.669803], [6.046338, 7.572093, 16.022623], [7.382377, 1.836823, 16.639374], [6.046338, 4.001653, 17.31084], [7.386205, 6.270316, 17.952291], [6.046338, 0.460975, 18.544394], [7.39669, 2.68375, 19.189586], [6.046338, 4.906063, 19.834552], [7.391077, 7.183888, 20.440075], [3.357685, 1.35162, 0.313577], [4.70079, 3.569641, 0.949866], [3.360172, 5.818356, 1.534933], [4.70567, 0.010648, 2.190521], [3.358464, 2.190017, 2.878971], [4.702436, 4.540298, 3.455194], [3.357556, 6.698405, 4.017062], [4.701555, 2.679695, 5.11045], [4.747334, 5.387599, 15.51094], [6.046338, 1.421172, 14.412522], [4.70427, 3.565814, 13.834369], [6.046338, 5.925631, 13.276576], [4.706017, 8.101398, 12.601318], [6.046338, 2.291974, 11.941709], [4.699046, 4.543742, 11.362888], [6.046338, 6.752543, 10.7168], [4.698772, 0.919826, 10.077548], [6.046338, 3.193398, 9.462344], [4.700998, 5.411101, 8.813041], [6.046338, 7.635907, 8.185526], [4.702365, 1.822747, 7.589627], [6.046338, 4.063369, 6.92459], [4.703555, 6.248566, 6.250235], [6.046338, 0.522435, 5.67056], [0.678263, 7.504965, 15.975209], [2.016147, 1.803834, 16.623135], [0.699917, 4.044248, 17.224576], [2.016147, 6.282825, 17.945015], [0.673292, 0.45794, 18.533596], [2.016147, 2.683238, 19.158409], [0.674651, 4.904372, 19.817499], [2.016147, 7.187632, 20.44245], [6.046338, 1.357564, 0.29723], [7.391886, 3.569641, 0.949866], [6.046338, 5.820578, 1.539281], [7.387006, 0.010648, 2.190521], [6.046338, 2.192326, 2.881473], [7.39024, 4.540298, 3.455194], [6.046338, 6.702045, 4.016312], [7.391121, 2.679695, 5.11045], [7.345342, 5.387599, 15.51094], [0.669819, 1.408251, 14.413054], [7.388406, 3.565814, 13.834369], [0.688364, 5.954738, 13.390117], [7.386659, 8.101398, 12.601318], [0.682992, 2.291571, 11.95261], [7.39363, 4.543742, 11.362888], [0.674658, 6.752365, 10.728497], [7.393904, 0.919826, 10.077548], [0.678661, 3.198277, 9.473404], [7.391678, 5.411101, 8.813041], [0.673379, 7.628311, 8.181143], [7.390311, 1.822747, 7.589627], [0.674085, 4.062765, 6.928679], [7.389121, 6.248566, 6.250235], [0.673354, 0.519294, 5.669803]]}, "relaxed_by_dft_angstrom": {"symbols": ["Rh", "Rh", "Rh", "Rh", "Rh", "Rh", "Rh", "Rh", "Rh", "Rh", "Rh", "Rh", "Rh", "Rh", "Rh", "Rh", "Si", "Rh", "Rh", "Rh", "Rh", "Rh", "Rh", "Rh", "Rh", "Rh", "Rh", "Rh", "Rh", "Rh", "Rh", "Rh", "Rh", "Rh", "Rh", "Rh", "Rh", "Rh", "Rh", "Rh", "Rh", "Rh", "Rh", "Rh", "Rh", "Rh", "Rh", "Rh", "Rh", "Rh", "Rh", "Rh", "Rh", "Rh", "Rh", "Rh", "Rh", "Rh", "Rh", "Rh", "Rh", "Rh", "Rh", "Rh", "Rh", "Rh", "Rh", "Rh", "Rh", "Rh", "Rh", "Rh", "Rh", "Rh", "Rh", "Rh", "Rh", "Rh", "Rh", "Rh", "Rh", "Rh", "Rh", "Rh", "Rh", "Rh", "Rh", "Rh", "Rh", "Rh", "Rh", "Rh", "Rh", "Rh", "Rh", "Rh"], "cell": [[8.060381, 0.0, 0.0], [0.0, 8.060381, 0.0], [0.0, 0.0, 20.782022]], "positions": [[3.360604, 7.512, 15.979969], [4.716136, 1.83342, 16.636638], [3.330674, 4.037658, 17.213891], [4.707122, 6.264223, 17.951961], [3.358018, 0.458819, 18.534632], [4.696696, 2.681155, 19.18666], [3.356067, 4.903855, 19.812224], [4.700279, 7.182718, 20.440403], [0.674731, 1.350257, 0.31123], [2.016147, 3.569223, 0.930692], [0.671302, 5.815969, 1.532973], [2.016147, 0.002033, 2.187972], [0.674451, 2.189127, 2.879289], [2.016147, 4.535688, 3.444918], [0.675131, 6.696748, 4.017565], [2.016147, 2.683482, 5.111212], [2.016147, 5.499518, 15.52621], [3.360672, 1.416856, 14.412018], [2.016147, 3.630606, 14.088948], [3.337994, 5.950063, 13.385438], [2.016147, 8.106388, 12.599308], [3.351342, 2.291315, 11.950467], [2.016147, 4.543088, 11.428399], [3.358063, 6.750559, 10.733112], [2.016147, 0.917644, 10.078486], [3.3542, 3.198235, 9.474236], [2.016147, 5.412199, 8.831206], [3.357591, 7.629373, 8.179333], [2.016147, 1.821507, 7.591064], [3.358778, 4.067626, 6.929474], [2.016147, 6.25033, 6.258763], [3.358012, 0.522204, 5.670472], [6.046338, 7.56879, 16.023458], [7.37654, 1.83342, 16.636638], [6.046338, 4.005687, 17.315468], [7.385554, 6.264223, 17.951961], [6.046338, 0.458346, 18.543468], [7.39598, 2.681155, 19.18666], [6.046338, 4.905666, 19.835015], [7.392397, 7.182718, 20.440403], [3.357564, 1.350257, 0.31123], [4.699989, 3.569008, 0.948939], [3.360993, 5.815969, 1.532973], [4.705907, 0.011401, 2.190977], [3.357844, 2.189127, 2.879289], [4.702528, 4.540064, 3.4553], [3.357163, 6.696748, 4.017565], [4.70135, 2.68211, 5.111141], [4.735511, 5.387827, 15.509175], [6.046338, 1.421131, 14.413896], [4.708652, 3.562222, 13.829302], [6.046338, 5.928343, 13.288404], [4.70445, 8.099813, 12.604215], [6.046338, 2.289872, 11.940204], [4.698115, 4.541613, 11.36432], [6.046338, 6.750219, 10.723437], [4.698255, 0.918191, 10.076866], [6.046338, 3.191847, 9.461696], [4.701526, 5.41292, 8.815982], [6.046338, 7.637582, 8.187688], [4.703121, 1.82567, 7.589118], [6.046338, 4.069889, 6.924886], [4.703558, 6.251282, 6.249722], [6.046338, 0.523615, 5.67153], [0.671691, 7.512, 15.979969], [2.016147, 1.796952, 16.626878], [0.70162, 4.037658, 17.213891], [2.016147, 6.28054, 17.932714], [0.674277, 0.458819, 18.534632], [2.016147, 2.682718, 19.155847], [0.676228, 4.903855, 19.812224], [2.016147, 7.184846, 20.444561], [6.046338, 1.353062, 0.298113], [7.392687, 3.569008, 0.948939], [6.046338, 5.817595, 1.539633], [7.386769, 0.011401, 2.190977], [6.046338, 2.193481, 2.884951], [7.390148, 4.540064, 3.4553], [6.046338, 6.702554, 4.015997], [7.391326, 2.68211, 5.111141], [7.357165, 5.387827, 15.509175], [0.671622, 1.416856, 14.412018], [7.384024, 3.562222, 13.829302], [0.694301, 5.950063, 13.385438], [7.388226, 8.099813, 12.604215], [0.680953, 2.291315, 11.950467], [7.39456, 4.541613, 11.36432], [0.674231, 6.750559, 10.733112], [7.394421, 0.918191, 10.076866], [0.678095, 3.198235, 9.474236], [7.39115, 5.41292, 8.815982], [0.674704, 7.629373, 8.179333], [7.389555, 1.82567, 7.589118], [0.673517, 4.067626, 6.929474], [7.389117, 6.251282, 6.249722], [0.674283, 0.522204, 5.670472]]}}, {"cell": "Σ9(221) tilt boundary with one Si", "site": "in place of one Rh, 0.1 Å from site 2, with like sites only 2.69 Å apart, 10 neighbours at 2.39–2.83 Å and the next at 3.44", "energy_from_the_grain_eV": -0.235, "k_mesh": [4, 4, 2], "energy_eV": -610081.8637583032, "stress_GPa": [[0.6285, -0.0, 0.0], [-0.0, -0.0741, -0.7156], [0.0, -0.7156, -0.3848]], "total_site_moment_bohr_magnetons": 0.0, "start_made_by": "relaxation in the learned potential PET-OMat", "start_angstrom": {"symbols": ["Rh", "Rh", "Rh", "Rh", "Rh", "Rh", "Rh", "Rh", "Rh", "Rh", "Rh", "Rh", "Rh", "Rh", "Rh", "Rh", "Rh", "Rh", "Rh", "Rh", "Rh", "Rh", "Rh", "Rh", "Rh", "Rh", "Rh", "Rh", "Rh", "Rh", "Rh", "Rh", "Rh", "Rh", "Rh", "Rh", "Rh", "Rh", "Rh", "Rh", "Rh", "Rh", "Rh", "Rh", "Rh", "Rh", "Rh", "Rh", "Rh", "Rh", "Rh", "Rh", "Rh", "Rh", "Rh", "Rh", "Rh", "Rh", "Rh", "Rh", "Rh", "Rh", "Rh", "Rh", "Si", "Rh", "Rh", "Rh", "Rh", "Rh", "Rh", "Rh", "Rh", "Rh", "Rh", "Rh", "Rh", "Rh", "Rh", "Rh", "Rh", "Rh", "Rh", "Rh", "Rh", "Rh", "Rh", "Rh", "Rh", "Rh", "Rh", "Rh", "Rh", "Rh", "Rh", "Rh"], "cell": [[8.060381, 0.0, 0.0], [0.0, 8.060381, 0.0], [0.0, 0.0, 20.782022]], "positions": [[3.339972, 7.639499, 16.094634], [4.702941, 1.937, 16.593939], [3.356809, 4.11988, 17.299796], [4.702941, 6.331502, 17.967248], [3.363351, 0.547939, 18.555854], [4.702941, 2.757922, 19.177729], [3.36457, 4.970052, 19.854416], [4.702941, 7.249211, 20.447843], [0.672751, 1.423342, 0.328345], [2.016139, 3.633869, 0.95772], [0.672751, 5.876857, 1.542978], [2.017448, 0.062358, 2.201972], [0.672751, 2.248172, 2.85853], [2.015488, 4.574242, 3.48945], [0.672751, 6.738157, 4.008157], [2.01474, 2.639549, 5.097686], [1.982968, 5.519015, 15.478541], [3.362028, 1.346743, 14.387696], [2.002989, 3.495742, 13.920558], [3.354875, 5.820679, 13.253944], [2.018055, 8.016582, 12.592268], [3.358951, 2.226608, 11.949597], [2.016319, 4.452379, 11.352054], [3.360445, 6.678581, 10.705493], [2.014483, 0.853694, 10.077769], [3.359349, 3.127688, 9.456812], [2.016084, 5.348853, 8.798545], [3.359245, 7.569911, 8.172099], [2.0161, 1.766589, 7.587846], [3.360365, 4.010337, 6.919264], [2.01535, 6.188807, 6.225797], [3.358865, 0.490882, 5.687523], [6.06591, 7.639499, 16.094634], [7.366457, 1.956799, 16.597122], [6.049073, 4.11988, 17.299796], [7.397399, 6.348975, 17.979493], [6.042532, 0.547939, 18.555854], [7.393442, 2.759476, 19.18412], [6.041313, 4.970052, 19.854416], [7.395247, 7.260247, 20.446689], [3.357432, 1.414078, 0.311899], [4.702941, 3.636755, 0.944325], [3.357991, 5.877977, 1.548928], [4.702941, 0.06366, 2.200311], [3.36206, 2.25196, 2.862006], [4.702941, 4.571796, 3.482259], [3.360299, 6.737246, 4.010019], [4.702941, 2.639755, 5.097883], [4.702941, 5.500873, 15.483823], [6.043854, 1.346743, 14.387696], [4.702941, 3.517937, 13.910342], [6.051007, 5.820679, 13.253944], [4.702941, 8.01173, 12.596193], [6.046932, 2.226608, 11.949597], [4.702941, 4.457971, 11.350451], [6.045438, 6.678581, 10.705493], [4.702941, 0.853429, 10.073237], [6.046533, 3.127688, 9.456812], [4.702941, 5.349346, 8.799696], [6.046637, 7.569911, 8.172099], [4.702941, 1.766145, 7.585387], [6.045518, 4.010337, 6.919264], [4.702941, 6.19223, 6.228376], [6.047017, 0.490882, 5.687523], [0.672751, 7.570753, 16.178727], [2.039425, 1.956799, 16.597122], [0.672751, 4.120867, 17.305791], [2.008483, 6.348975, 17.979493], [0.672751, 0.545788, 18.478244], [2.01244, 2.759476, 19.18412], [0.672751, 4.972635, 19.843606], [2.010636, 7.260247, 20.446689], [6.04845, 1.414078, 0.311899], [7.389743, 3.633869, 0.95772], [6.047892, 5.877977, 1.548928], [7.388434, 0.062358, 2.201972], [6.043823, 2.25196, 2.862006], [7.390395, 4.574242, 3.48945], [6.045584, 6.737246, 4.010019], [7.391142, 2.639549, 5.097686], [7.422914, 5.519015, 15.478541], [0.672751, 1.202412, 14.495156], [7.402894, 3.495742, 13.920558], [0.672751, 5.809614, 13.220603], [7.387828, 8.016582, 12.592268], [0.672751, 2.213256, 11.984369], [7.389563, 4.452379, 11.352054], [0.672751, 6.680189, 10.704227], [7.3914, 0.853694, 10.077769], [0.672751, 3.122801, 9.468599], [7.389799, 5.348853, 8.798545], [0.672751, 7.570511, 8.171744], [7.389782, 1.766589, 7.587846], [0.672751, 4.005531, 6.928391], [7.390533, 6.188807, 6.225797], [0.672751, 0.490444, 5.687399]]}, "relaxed_by_dft_angstrom": {"symbols": ["Rh", "Rh", "Rh", "Rh", "Rh", "Rh", "Rh", "Rh", "Rh", "Rh", "Rh", "Rh", "Rh", "Rh", "Rh", "Rh", "Rh", "Rh", "Rh", "Rh", "Rh", "Rh", "Rh", "Rh", "Rh", "Rh", "Rh", "Rh", "Rh", "Rh", "Rh", "Rh", "Rh", "Rh", "Rh", "Rh", "Rh", "Rh", "Rh", "Rh", "Rh", "Rh", "Rh", "Rh", "Rh", "Rh", "Rh", "Rh", "Rh", "Rh", "Rh", "Rh", "Rh", "Rh", "Rh", "Rh", "Rh", "Rh", "Rh", "Rh", "Rh", "Rh", "Rh", "Rh", "Si", "Rh", "Rh", "Rh", "Rh", "Rh", "Rh", "Rh", "Rh", "Rh", "Rh", "Rh", "Rh", "Rh", "Rh", "Rh", "Rh", "Rh", "Rh", "Rh", "Rh", "Rh", "Rh", "Rh", "Rh", "Rh", "Rh", "Rh", "Rh", "Rh", "Rh", "Rh"], "cell": [[8.060381, 0.0, 0.0], [0.0, 8.060381, 0.0], [0.0, 0.0, 20.782022]], "positions": [[3.335313, 7.638727, 16.082342], [4.702941, 1.934024, 16.59817], [3.358208, 4.114829, 17.304213], [4.702941, 6.339654, 17.965148], [3.359655, 0.543579, 18.557414], [4.702941, 2.749388, 19.181841], [3.367593, 4.968598, 19.848872], [4.702941, 7.246005, 20.44593], [0.672751, 1.420753, 0.327106], [2.015997, 3.629825, 0.95706], [0.672751, 5.876996, 1.540945], [2.017029, 0.061078, 2.205384], [0.672751, 2.241181, 2.865702], [2.015118, 4.569441, 3.473239], [0.672751, 6.725848, 4.011594], [2.01611, 2.652158, 5.099528], [1.980762, 5.509861, 15.485238], [3.368673, 1.360311, 14.384888], [2.00685, 3.500657, 13.910744], [3.355914, 5.824746, 13.260348], [2.017918, 8.019852, 12.596632], [3.357509, 2.223605, 11.944778], [2.01658, 4.457471, 11.352144], [3.361375, 6.684494, 10.7073], [2.013255, 0.855282, 10.075692], [3.359778, 3.130514, 9.45679], [2.015674, 5.355298, 8.803383], [3.359675, 7.574702, 8.168292], [2.016569, 1.767775, 7.586406], [3.359801, 4.016566, 6.922197], [2.014625, 6.19618, 6.232886], [3.359311, 0.497464, 5.676529], [6.070569, 7.638727, 16.082342], [7.366901, 1.946869, 16.5946], [6.047675, 4.114829, 17.304213], [7.399603, 6.347076, 17.978413], [6.046227, 0.543579, 18.557414], [7.391414, 2.756908, 19.186806], [6.038289, 4.968598, 19.848872], [7.396961, 7.253555, 20.447497], [3.35694, 1.408956, 0.314685], [4.702941, 3.628197, 0.950723], [3.359504, 5.878338, 1.546633], [4.702941, 0.062225, 2.202309], [3.36325, 2.249048, 2.86959], [4.702941, 4.567184, 3.474007], [3.359045, 6.728474, 4.012133], [4.702941, 2.652377, 5.104488], [4.702941, 5.494276, 15.490379], [6.03721, 1.360311, 14.384888], [4.702941, 3.525684, 13.895173], [6.049968, 5.824746, 13.260348], [4.702941, 8.011577, 12.599064], [6.048373, 2.223605, 11.944778], [4.702941, 4.463726, 11.352363], [6.044508, 6.684494, 10.7073], [4.702941, 0.854933, 10.069644], [6.046104, 3.130514, 9.45679], [4.702941, 5.353444, 8.802306], [6.046208, 7.574702, 8.168292], [4.702941, 1.766643, 7.584239], [6.046081, 4.016566, 6.922197], [4.702941, 6.197072, 6.229701], [6.046571, 0.497464, 5.676529], [0.672751, 7.558159, 16.186827], [2.038981, 1.946869, 16.5946], [0.672751, 4.102713, 17.298301], [2.00628, 6.347076, 17.978413], [0.672751, 0.545658, 18.486079], [2.014468, 2.756908, 19.186806], [0.672751, 4.969212, 19.84301], [2.008922, 7.253555, 20.447497], [6.048942, 1.408956, 0.314685], [7.389886, 3.629825, 0.95706], [6.046378, 5.878338, 1.546633], [7.388853, 0.061078, 2.205384], [6.042633, 2.249048, 2.86959], [7.390764, 4.569441, 3.473239], [6.046838, 6.728474, 4.012133], [7.389772, 2.652158, 5.099528], [7.425121, 5.509861, 15.485238], [0.672751, 1.193811, 14.499693], [7.399033, 3.500657, 13.910744], [0.672751, 5.808221, 13.226976], [7.387964, 8.019852, 12.596632], [0.672751, 2.213796, 11.986059], [7.389302, 4.457471, 11.352144], [0.672751, 6.685028, 10.711105], [7.392628, 0.855282, 10.075692], [0.672751, 3.125622, 9.465273], [7.390209, 5.355298, 8.803383], [0.672751, 7.575761, 8.17293], [7.389314, 1.767775, 7.586406], [0.672751, 4.011418, 6.93047], [7.391258, 6.19618, 6.232886], [0.672751, 0.497999, 5.676252]]}}, {"cell": "clean Σ5(100) twist boundary", "k_mesh": [4, 4, 2], "energy_eV": -641516.1895458375, "stress_GPa": [[0.8023, 0.0, -0.0], [0.0, 0.8023, -0.0], [-0.0, -0.0, -0.1472]], "total_site_moment_bohr_magnetons": 0.0, "start_made_by": "relaxation in the learned potential PET-OMat", "start_angstrom": {"symbols": ["Rh", "Rh", "Rh", "Rh", "Rh", "Rh", "Rh", "Rh", "Rh", "Rh", "Rh", "Rh", "Rh", "Rh", "Rh", "Rh", "Rh", "Rh", "Rh", "Rh", "Rh", "Rh", "Rh", "Rh", "Rh", "Rh", "Rh", "Rh", "Rh", "Rh", "Rh", "Rh", "Rh", "Rh", "Rh", "Rh", "Rh", "Rh", "Rh", "Rh", "Rh", "Rh", "Rh", "Rh", "Rh", "Rh", "Rh", "Rh", "Rh", "Rh", "Rh", "Rh", "Rh", "Rh", "Rh", "Rh", "Rh", "Rh", "Rh", "Rh", "Rh", "Rh", "Rh", "Rh", "Rh", "Rh", "Rh", "Rh", "Rh", "Rh", "Rh", "Rh", "Rh", "Rh", "Rh", "Rh", "Rh", "Rh", "Rh", "Rh", "Rh", "Rh", "Rh", "Rh", "Rh", "Rh", "Rh", "Rh", "Rh", "Rh", "Rh", "Rh", "Rh", "Rh", "Rh", "Rh", "Rh", "Rh", "Rh", "Rh"], "cell": [[8.060381, -2.686794, 0.0], [2.686794, 8.060381, 0.0], [0.0, 0.0, 19.503282]], "positions": [[8.083359, 2.701958, 15.791338], [2.668111, 2.695696, 15.791338], [2.692072, 5.36479, 15.791338], [8.062528, -2.67476, 15.519738], [8.059397, 0.032864, 15.791338], [9.422802, 4.045449, 17.599945], [4.035563, 4.025347, 17.599945], [6.715907, 1.372307, 17.599945], [1.328668, 1.352205, 17.599945], [1.345544, 4.042224, 17.627482], [0.002148, 0.012033, 0.010569], [8.048191, 0.004111, 0.010569], [8.054606, 2.713164, 0.010569], [2.696864, 2.68449, 0.010569], [2.703279, 5.393543, 0.010569], [1.328668, 1.352205, 1.924476], [1.345544, 4.042224, 1.896938], [9.422802, 4.045449, 1.924476], [4.035563, 4.025347, 1.924476], [6.715907, 1.372307, 1.924476], [2.668111, 2.695696, 3.733082], [2.692072, 5.36479, 3.733082], [5.375735, 2.698827, 4.004682], [8.059397, 0.032864, 3.733082], [8.083359, 2.701958, 3.733082], [2.972624, 6.206444, 13.484723], [7.778846, -0.80879, 13.484723], [7.241705, 2.98251, 13.484723], [9.405925, 1.35543, 13.756323], [3.509765, 2.415144, 13.484723], [7.537876, 1.098317, 11.676117], [1.602657, 2.174174, 11.676117], [9.148812, 3.22348, 11.676117], [3.213594, 4.299337, 11.676117], [5.375735, 2.698827, 11.64858], [9.405925, 1.35543, 9.76221], [3.480039, 2.423431, 9.76221], [2.964337, 6.176718, 9.76221], [7.787133, -0.779064, 9.76221], [7.271431, 2.974223, 9.76221], [3.213594, 4.299337, 7.848304], [8.062528, -2.67476, 7.875841], [7.537876, 1.098317, 7.848304], [1.602657, 2.174174, 7.848304], [9.148812, 3.22348, 7.848304], [7.778846, -0.80879, 6.039697], [7.241705, 2.98251, 6.039697], [9.405925, 1.35543, 5.768097], [3.509765, 2.415144, 6.039697], [2.972624, 6.206444, 6.039697], [2.709772, 0.015165, 15.791338], [8.041698, 5.382489, 15.791338], [5.378866, -0.008797, 15.791338], [5.375735, 2.698827, 15.519738], [5.372603, 5.406451, 15.791338], [4.049214, 1.358655, 17.599945], [6.722357, -1.34824, 17.599945], [4.029113, 6.745894, 17.599945], [6.702255, 4.038999, 17.599945], [4.032338, -1.331364, 17.627482], [5.375735, 2.698827, 0.010569], [5.361397, 5.377698, 0.010569], [2.681018, 0.026371, 0.010569], [8.070451, 5.371283, 0.010569], [5.390072, 0.019956, 0.010569], [6.702255, 4.038999, 1.924476], [4.032338, -1.331364, 1.896938], [4.049214, 1.358655, 1.924476], [6.722357, -1.34824, 1.924476], [4.029113, 6.745894, 1.924476], [8.041698, 5.382489, 3.733082], [5.378866, -0.008797, 3.733082], [8.062528, -2.67476, 4.004682], [5.372603, 5.406451, 3.733082], [2.709772, 0.015165, 3.733082], [5.659418, 0.832857, 13.484723], [5.092052, 4.564797, 13.484723], [1.868117, 0.295716, 13.484723], [4.032338, -1.331364, 13.756323], [8.883352, 5.101938, 13.484723], [4.851082, 6.471904, 11.676117], [6.976245, 4.860968, 11.676117], [3.775225, 0.536686, 11.676117], [5.900388, -1.07425, 11.676117], [8.062528, -2.67476, 11.64858], [4.032338, -1.331364, 9.76221], [8.853626, 5.110225, 9.76221], [5.65113, 0.803131, 9.76221], [5.100339, 4.594523, 9.76221], [1.897844, 0.287429, 9.76221], [5.900388, -1.07425, 7.848304], [5.375735, 2.698827, 7.875841], [4.851082, 6.471904, 7.848304], [6.976245, 4.860968, 7.848304], [3.775225, 0.536686, 7.848304], [5.092052, 4.564797, 6.039697], [1.868117, 0.295716, 6.039697], [4.032338, -1.331364, 5.768097], [8.883352, 5.101938, 6.039697], [5.659418, 0.832857, 6.039697]]}, "relaxed_by_dft_angstrom": {"symbols": ["Rh", "Rh", "Rh", "Rh", "Rh", "Rh", "Rh", "Rh", "Rh", "Rh", "Rh", "Rh", "Rh", "Rh", "Rh", "Rh", "Rh", "Rh", "Rh", "Rh", "Rh", "Rh", "Rh", "Rh", "Rh", "Rh", "Rh", "Rh", "Rh", "Rh", "Rh", "Rh", "Rh", "Rh", "Rh", "Rh", "Rh", "Rh", "Rh", "Rh", "Rh", "Rh", "Rh", "Rh", "Rh", "Rh", "Rh", "Rh", "Rh", "Rh", "Rh", "Rh", "Rh", "Rh", "Rh", "Rh", "Rh", "Rh", "Rh", "Rh", "Rh", "Rh", "Rh", "Rh", "Rh", "Rh", "Rh", "Rh", "Rh", "Rh", "Rh", "Rh", "Rh", "Rh", "Rh", "Rh", "Rh", "Rh", "Rh", "Rh", "Rh", "Rh", "Rh", "Rh", "Rh", "Rh", "Rh", "Rh", "Rh", "Rh", "Rh", "Rh", "Rh", "Rh", "Rh", "Rh", "Rh", "Rh", "Rh", "Rh"], "cell": [[8.060381, -2.686794, 0.0], [2.686794, 8.060381, 0.0], [0.0, 0.0, 19.503282]], "positions": [[8.09272, 2.694908, 15.78222], [2.65875, 2.702746, 15.78222], [2.685023, 5.35543, 15.78222], [8.062528, -2.674761, 15.528626], [8.066447, 0.042224, 15.78222], [9.417969, 4.045945, 17.601695], [4.03606, 4.030181, 17.601695], [6.71541, 1.367473, 17.601695], [1.333501, 1.351709, 17.601695], [1.345544, 4.042224, 17.639641], [0.002147, 0.012033, 0.010569], [8.04953, 7.3e-05, 0.010569], [8.050569, 2.711825, 0.010569], [2.700901, 2.685829, 0.010569], [2.701939, 5.397581, 0.010569], [1.333501, 1.351709, 1.922726], [1.345544, 4.042224, 1.884779], [9.417969, 4.045945, 1.922726], [4.03606, 4.030181, 1.922726], [6.71541, 1.367473, 1.922726], [2.65875, 2.702746, 3.7422], [2.685023, 5.35543, 3.7422], [5.375735, 2.698827, 3.995795], [8.066447, 0.042224, 3.7422], [8.09272, 2.694908, 3.7422], [2.9726, 6.218163, 13.493841], [7.778869, -0.820509, 13.493841], [7.229986, 2.982486, 13.493841], [9.405925, 1.35543, 13.747436], [3.521483, 2.415168, 13.493841], [7.535373, 1.094152, 11.674367], [1.606822, 2.171672, 11.674367], [9.144648, 3.225982, 11.674367], [3.216097, 4.303502, 11.674367], [5.375735, 2.698827, 11.63642], [9.405925, 1.35543, 9.76221], [3.477612, 2.426925, 9.76221], [2.960843, 6.174292, 9.76221], [7.790626, -0.776638, 9.76221], [7.273857, 2.970729, 9.76221], [3.216097, 4.303502, 7.850054], [8.062528, -2.674761, 7.888], [7.535373, 1.094152, 7.850054], [1.606822, 2.171672, 7.850054], [9.144648, 3.225982, 7.850054], [7.778869, -0.820509, 6.030579], [7.229986, 2.982486, 6.030579], [9.405925, 1.35543, 5.776985], [3.521483, 2.415168, 6.030579], [2.9726, 6.218163, 6.030579], [2.719132, 0.008115, 15.78222], [8.032337, 5.389539, 15.78222], [5.371816, -0.018158, 15.78222], [5.375735, 2.698827, 15.528626], [5.379654, 5.415812, 15.78222], [4.044381, 1.359152, 17.601695], [6.722853, -1.343407, 17.601695], [4.028616, 6.741061, 17.601695], [6.707088, 4.038502, 17.601695], [4.032338, -1.331364, 17.639641], [5.375735, 2.698827, 0.010569], [5.362737, 5.373661, 0.010569], [2.676981, 0.025032, 0.010569], [8.074489, 5.372622, 0.010569], [5.388733, 0.023993, 0.010569], [6.707088, 4.038502, 1.922726], [4.032338, -1.331364, 1.884779], [4.044381, 1.359152, 1.922726], [6.722853, -1.343407, 1.922726], [4.028616, 6.741061, 1.922726], [8.032337, 5.389539, 3.7422], [5.371816, -0.018158, 3.7422], [8.062528, -2.674761, 3.995795], [5.379654, 5.415812, 3.7422], [2.719132, 0.008115, 3.7422], [5.659394, 0.844576, 13.493841], [5.092076, 4.553078, 13.493841], [1.856399, 0.295693, 13.493841], [4.032338, -1.331364, 13.747436], [8.895071, 5.101961, 13.493841], [4.84858, 6.46774, 11.674367], [6.98041, 4.858465, 11.674367], [3.77106, 0.539189, 11.674367], [5.90289, -1.070086, 11.674367], [8.062528, -2.674761, 11.63642], [4.032338, -1.331364, 9.76221], [8.8512, 5.113719, 9.76221], [5.647637, 0.800705, 9.76221], [5.103833, 4.596949, 9.76221], [1.90027, 0.283935, 9.76221], [5.90289, -1.070086, 7.850054], [5.375735, 2.698827, 7.888], [4.84858, 6.46774, 7.850054], [6.98041, 4.858465, 7.850054], [3.77106, 0.539189, 7.850054], [5.092076, 4.553078, 6.030579], [1.856399, 0.295693, 6.030579], [4.032338, -1.331364, 5.776985], [8.895071, 5.101961, 6.030579], [5.659394, 0.844576, 6.030579]]}}, {"cell": "Σ5(100) twist boundary with one Si", "site": "in place of one Rh, 0.1 Å from site 1, with like sites only 2.46 Å apart, 10 neighbours at 2.34–2.81 Å and the next at 3.62", "energy_from_the_grain_eV": -0.616, "k_mesh": [4, 4, 2], "energy_eV": -635742.0397294316, "stress_GPa": [[1.0256, -0.03, -0.5082], [-0.03, 1.2898, -0.3246], [-0.5082, -0.3246, 0.5088]], "total_site_moment_bohr_magnetons": 0.0, "start_made_by": "relaxation in the learned potential PET-OMat", "start_angstrom": {"symbols": ["Rh", "Rh", "Rh", "Rh", "Rh", "Rh", "Rh", "Rh", "Rh", "Rh", "Rh", "Rh", "Rh", "Rh", "Rh", "Rh", "Rh", "Rh", "Rh", "Rh", "Rh", "Rh", "Rh", "Rh", "Rh", "Rh", "Rh", "Rh", "Rh", "Rh", "Rh", "Rh", "Rh", "Rh", "Rh", "Rh", "Rh", "Rh", "Rh", "Rh", "Rh", "Rh", "Rh", "Rh", "Rh", "Rh", "Rh", "Rh", "Rh", "Rh", "Rh", "Rh", "Rh", "Rh", "Rh", "Rh", "Rh", "Rh", "Rh", "Rh", "Rh", "Rh", "Rh", "Rh", "Rh", "Rh", "Rh", "Rh", "Rh", "Rh", "Rh", "Rh", "Rh", "Rh", "Si", "Rh", "Rh", "Rh", "Rh", "Rh", "Rh", "Rh", "Rh", "Rh", "Rh", "Rh", "Rh", "Rh", "Rh", "Rh", "Rh", "Rh", "Rh", "Rh", "Rh", "Rh", "Rh", "Rh", "Rh", "Rh"], "cell": [[8.060381, -2.686794, 0.0], [2.686794, 8.060381, 0.0], [0.0, 0.0, 19.503282]], "positions": [[8.066589, 2.667003, 15.796267], [2.632498, 2.676676, 15.778925], [2.655332, 5.339875, 15.786747], [8.045677, -2.687848, 15.53918], [8.038695, 0.021652, 15.797068], [9.382519, 4.024632, 17.61555], [4.005008, 4.007585, 17.606167], [6.690828, 1.33628, 17.618954], [1.306273, 1.328266, 17.614385], [1.323249, 4.018847, 17.65325], [-0.033298, -0.019688, 0.021057], [8.010504, -0.025565, 0.019748], [8.019127, 2.684009, 0.028048], [2.671098, 2.657018, 0.025594], [2.66065, 5.353703, 0.018778], [1.300811, 1.303623, 1.943283], [1.324669, 3.99147, 1.903635], [9.384969, 4.015984, 1.932946], [3.997353, 3.993173, 1.966233], [6.668978, 1.336713, 1.93236], [2.570366, 2.585819, 3.830682], [2.643655, 5.308452, 3.759909], [5.354071, 2.67941, 3.99179], [8.014378, 0.014499, 3.737876], [8.058794, 2.658154, 3.736959], [3.001155, 6.244198, 13.508606], [7.804954, -0.793244, 13.490629], [7.25804, 3.016032, 13.498145], [9.421065, 1.373451, 13.751336], [3.548933, 2.452089, 13.49567], [7.559009, 1.124702, 11.675548], [1.634368, 2.204307, 11.676457], [9.177788, 3.255685, 11.677261], [3.245609, 4.335769, 11.676849], [5.408209, 2.735432, 11.634685], [9.441595, 1.391745, 9.762905], [3.508818, 2.458512, 9.762754], [2.996882, 6.216106, 9.760624], [7.825311, -0.744078, 9.760155], [7.316531, 3.00704, 9.766198], [3.253344, 4.350499, 7.861546], [8.119321, -2.63417, 7.867332], [7.570679, 1.125367, 7.85217], [1.643833, 2.205225, 7.844267], [9.187927, 3.265745, 7.848933], [7.81221, -0.791249, 6.039936], [7.262468, 3.023869, 6.035175], [9.432167, 1.381529, 5.805306], [3.597206, 2.481801, 6.065653], [3.021788, 6.256769, 6.011526], [2.693574, -0.020084, 15.800086], [8.003677, 5.362312, 15.783242], [5.343614, -0.037933, 15.786832], [5.361053, 2.681526, 15.537658], [5.350618, 5.393511, 15.794202], [4.015441, 1.334817, 17.614486], [6.691004, -1.366238, 17.608179], [3.99622, 6.71627, 17.616866], [6.672256, 4.005075, 17.61513], [4.001164, -1.363064, 17.655241], [5.342124, 2.682585, 0.018011], [5.322842, 5.345899, 0.028837], [2.640852, -0.001265, 0.021114], [8.049233, 5.339754, 0.018623], [5.349702, -0.000689, 0.023418], [6.660357, 4.014356, 1.941163], [3.992109, -1.355895, 1.889819], [3.990499, 1.325035, 1.952147], [6.679598, -1.369223, 1.931122], [3.994031, 6.725978, 1.954771], [8.000604, 5.360258, 3.76527], [5.316633, -0.0414, 3.770036], [8.041511, -2.713141, 3.965459], [5.352553, 5.437096, 3.774102], [2.735325, -0.067706, 3.651261], [5.684383, 0.872114, 13.506279], [5.122661, 4.581173, 13.487417], [1.884076, 0.331518, 13.504363], [4.050588, -1.313773, 13.751269], [8.922731, 5.135108, 13.498101], [4.878731, 6.501088, 11.679759], [7.017654, 4.893891, 11.670952], [3.79868, 0.574264, 11.678005], [5.932161, -1.038492, 11.676471], [8.097207, -2.643076, 11.641922], [4.063858, -1.28711, 9.758408], [8.896454, 5.151059, 9.75804], [5.677619, 0.834857, 9.763795], [5.13662, 4.639472, 9.765448], [1.933555, 0.316738, 9.755955], [5.940032, -1.035366, 7.848693], [5.423901, 2.736282, 7.909203], [4.887029, 6.532163, 7.821846], [7.020709, 4.900681, 7.86139], [3.789274, 0.577445, 7.833613], [5.137101, 4.588606, 6.065755], [1.933274, 0.388969, 5.799487], [4.040873, -1.302447, 5.76728], [8.931899, 5.137583, 6.038734], [5.692317, 0.880629, 6.034528]]}, "relaxed_by_dft_angstrom": {"symbols": ["Rh", "Rh", "Rh", "Rh", "Rh", "Rh", "Rh", "Rh", "Rh", "Rh", "Rh", "Rh", "Rh", "Rh", "Rh", "Rh", "Rh", "Rh", "Rh", "Rh", "Rh", "Rh", "Rh", "Rh", "Rh", "Rh", "Rh", "Rh", "Rh", "Rh", "Rh", "Rh", "Rh", "Rh", "Rh", "Rh", "Rh", "Rh", "Rh", "Rh", "Rh", "Rh", "Rh", "Rh", "Rh", "Rh", "Rh", "Rh", "Rh", "Rh", "Rh", "Rh", "Rh", "Rh", "Rh", "Rh", "Rh", "Rh", "Rh", "Rh", "Rh", "Rh", "Rh", "Rh", "Rh", "Rh", "Rh", "Rh", "Rh", "Rh", "Rh", "Rh", "Rh", "Rh", "Si", "Rh", "Rh", "Rh", "Rh", "Rh", "Rh", "Rh", "Rh", "Rh", "Rh", "Rh", "Rh", "Rh", "Rh", "Rh", "Rh", "Rh", "Rh", "Rh", "Rh", "Rh", "Rh", "Rh", "Rh", "Rh"], "cell": [[8.060381, -2.686794, 0.0], [2.686794, 8.060381, 0.0], [0.0, 0.0, 19.503282]], "positions": [[8.05768, 2.660532, 15.797842], [2.625499, 2.669197, 15.775084], [2.646901, 5.336519, 15.7849], [8.038412, -2.689992, 15.546185], [8.02689, 0.017971, 15.799059], [9.377992, 4.017591, 17.613498], [3.996997, 4.001642, 17.605799], [6.680621, 1.337575, 17.619325], [1.298114, 1.325263, 17.615257], [1.312722, 4.013005, 17.651572], [-0.044143, -0.025772, 0.020993], [7.999359, -0.02651, 0.019753], [8.012415, 2.682669, 0.027282], [2.662142, 2.65408, 0.025694], [2.651657, 5.344053, 0.018345], [1.289891, 1.301635, 1.935601], [1.31864, 3.988664, 1.90793], [9.379507, 4.013649, 1.934515], [3.990094, 3.988526, 1.969149], [6.661484, 1.335257, 1.932976], [2.568324, 2.569389, 3.830308], [2.633812, 5.31155, 3.760458], [5.340294, 2.661059, 3.984971], [8.009757, 0.005373, 3.736334], [8.050608, 2.650211, 3.734898], [3.008125, 6.245578, 13.512367], [7.812067, -0.786932, 13.488083], [7.26628, 3.023099, 13.497743], [9.424656, 1.37786, 13.74695], [3.555044, 2.461224, 13.495687], [7.566753, 1.129827, 11.677034], [1.641443, 2.20877, 11.675777], [9.185006, 3.259914, 11.676787], [3.252701, 4.340901, 11.674231], [5.414371, 2.741204, 11.635024], [9.44914, 1.396577, 9.760745], [3.514729, 2.460617, 9.763182], [3.003606, 6.224005, 9.760824], [7.83106, -0.742427, 9.757177], [7.324749, 3.010198, 9.766567], [3.263924, 4.354956, 7.866946], [8.129701, -2.630754, 7.85881], [7.57866, 1.133553, 7.854433], [1.648068, 2.2093, 7.842614], [9.19544, 3.271818, 7.847608], [7.814621, -0.776176, 6.045489], [7.271365, 3.030322, 6.033353], [9.438552, 1.380354, 5.810647], [3.599972, 2.491001, 6.065987], [3.031269, 6.248828, 6.011426], [2.683793, -0.02604, 15.804403], [7.998642, 5.356735, 15.779148], [5.337317, -0.03864, 15.789749], [5.357394, 2.679426, 15.540887], [5.343026, 5.387632, 15.795959], [4.008599, 1.332616, 17.616615], [6.683625, -1.370379, 17.609193], [3.98822, 6.710235, 17.619067], [6.668033, 4.004434, 17.61419], [3.994739, -1.366062, 17.653588], [5.334457, 2.681053, 0.023007], [5.317993, 5.340384, 0.027527], [2.635178, -0.004587, 0.016035], [8.042729, 5.334542, 0.01705], [5.34227, -0.004769, 0.025766], [6.651162, 4.015526, 1.946006], [3.981696, -1.362664, 1.892472], [3.984583, 1.316345, 1.95233], [6.670849, -1.376828, 1.931408], [3.984243, 6.722578, 1.94658], [7.988289, 5.352515, 3.773474], [5.311847, -0.043578, 3.768915], [8.049968, -2.715113, 3.965102], [5.334522, 5.446467, 3.783944], [2.71435, -0.078297, 3.631895], [5.692189, 0.874388, 13.510722], [5.132526, 4.586727, 13.484435], [1.893882, 0.338445, 13.506155], [4.057364, -1.310458, 13.747104], [8.929603, 5.140462, 13.498745], [4.884873, 6.505258, 11.680306], [7.024352, 4.898146, 11.66917], [3.805168, 0.57824, 11.679125], [5.938683, -1.032987, 11.676118], [8.104042, -2.637844, 11.64537], [4.071318, -1.281103, 9.756077], [8.900255, 5.154363, 9.759656], [5.685756, 0.838704, 9.766154], [5.144006, 4.643502, 9.764025], [1.939652, 0.321316, 9.756632], [5.94612, -1.033865, 7.849063], [5.42743, 2.738729, 7.909112], [4.895902, 6.53819, 7.822499], [7.027014, 4.905754, 7.858767], [3.801682, 0.582472, 7.833688], [5.149059, 4.586951, 6.072363], [1.954137, 0.389857, 5.794612], [4.056888, -1.302443, 5.775275], [8.951108, 5.14521, 6.035281], [5.70448, 0.885783, 6.030862]]}}, {"cell": "Σ5(100) twist boundary with one Si", "site": "interstitial, with like sites only 2.57 Å apart, 10 neighbours at 2.27–2.97 Å and the next at 3.95", "energy_from_the_grain_eV": -0.186, "k_mesh": [4, 4, 2], "energy_eV": -642156.8406634034, "stress_GPa": [[-1.4469, -0.0645, 1.1334], [-0.0645, -1.6189, -0.3778], [1.1334, -0.3778, -2.1594]], "total_site_moment_bohr_magnetons": 0.0, "start_made_by": "relaxation in the learned potential PET-OMat", "start_angstrom": {"symbols": ["Rh", "Rh", "Rh", "Rh", "Rh", "Rh", "Rh", "Rh", "Rh", "Rh", "Rh", "Rh", "Rh", "Rh", "Rh", "Rh", "Rh", "Rh", "Rh", "Rh", "Rh", "Rh", "Rh", "Rh", "Rh", "Rh", "Rh", "Rh", "Rh", "Rh", "Rh", "Rh", "Rh", "Rh", "Rh", "Rh", "Rh", "Rh", "Rh", "Rh", "Rh", "Rh", "Rh", "Rh", "Rh", "Rh", "Rh", "Rh", "Rh", "Rh", "Rh", "Rh", "Rh", "Rh", "Rh", "Rh", "Rh", "Rh", "Rh", "Rh", "Rh", "Rh", "Rh", "Rh", "Rh", "Rh", "Rh", "Rh", "Rh", "Rh", "Rh", "Rh", "Rh", "Rh", "Rh", "Rh", "Rh", "Rh", "Rh", "Rh", "Rh", "Rh", "Rh", "Rh", "Rh", "Rh", "Rh", "Rh", "Rh", "Rh", "Rh", "Rh", "Rh", "Rh", "Rh", "Rh", "Rh", "Rh", "Rh", "Rh", "Si"], "cell": [[8.060381, -2.686794, 0.0], [2.686794, 8.060381, 0.0], [0.0, 0.0, 19.503282]], "positions": [[8.260662, 2.649699, 15.742639], [2.851158, 2.628144, 15.819827], [2.893904, 5.260969, 15.709765], [8.202566, -2.7084, 15.587615], [8.294452, -0.002757, 15.781331], [9.61781, 3.973448, 17.576346], [4.241814, 3.97043, 17.589805], [6.913598, 1.296414, 17.572939], [1.525074, 1.283996, 17.598859], [1.565812, 3.995589, 17.620913], [0.223348, -0.069911, 0.004035], [8.255466, -0.06144, -0.017042], [8.276654, 2.622095, -0.031086], [2.909526, 2.620953, -0.013158], [2.917156, 5.343862, -0.001023], [1.54308, 1.294997, 1.887172], [1.564483, 3.979551, 1.841435], [9.626949, 3.956545, 1.90397], [4.264568, 3.953686, 1.874813], [6.935379, 1.286007, 1.902467], [2.8831, 2.62881, 3.67485], [2.844865, 5.182798, 3.808407], [5.546614, 2.618501, 3.904114], [8.324681, 0.005958, 3.730794], [8.263086, 2.639498, 3.767199], [2.763164, 6.319949, 13.490635], [7.551561, -0.769777, 13.564785], [7.062749, 3.049003, 13.534297], [9.26877, 1.416843, 13.686481], [3.317037, 2.472849, 13.457109], [7.32843, 1.158137, 11.703998], [1.401805, 2.227767, 11.697741], [8.948175, 3.294931, 11.680644], [3.009886, 4.381072, 11.687132], [5.165782, 2.795599, 11.656023], [9.174847, 1.432724, 9.802356], [3.266029, 2.502118, 9.786812], [2.758617, 6.262883, 9.773666], [7.583683, -0.690812, 9.791575], [7.033394, 3.036515, 9.80474], [2.981636, 4.381329, 7.898842], [7.825736, -2.56103, 7.923858], [7.304761, 1.16288, 7.871188], [1.376409, 2.267657, 7.914341], [8.876128, 3.298585, 7.950001], [7.498841, -0.747597, 5.968506], [7.054689, 3.042297, 6.006455], [9.215269, 1.395616, 5.869541], [3.291883, 2.492547, 6.098804], [2.566788, 6.28364, 6.099232], [2.881603, -0.041998, 15.745972], [8.221297, 5.321224, 15.819025], [5.578345, -0.112038, 15.712151], [5.516549, 2.667583, 15.590456], [5.602517, 5.373498, 15.786301], [4.236294, 1.282937, 17.579196], [6.932122, -1.408209, 17.59033], [4.225432, 6.671838, 17.584549], [6.899878, 3.977696, 17.596293], [4.246143, -1.378046, 17.625198], [5.601217, 2.623934, -0.028702], [5.571914, 5.325117, -1.2e-05], [2.885425, -0.055662, 0.003992], [8.292192, 5.309013, -0.014331], [5.600025, -0.029593, -0.017921], [6.959708, 3.937392, 1.823654], [4.284252, -1.380535, 1.849796], [4.280544, 1.299612, 1.859315], [6.947729, -1.403328, 1.885975], [4.244518, 6.665843, 1.920412], [8.265717, 5.301276, 3.675458], [5.633829, -0.125925, 3.805148], [8.168618, -2.652126, 3.915574], [5.737832, 5.226625, 3.674422], [3.029242, 0.060938, 3.748088], [5.444244, 0.947313, 13.495605], [4.862538, 4.604757, 13.567171], [1.690597, 0.355004, 13.530964], [3.894367, -1.272333, 13.689322], [8.697157, 5.162605, 13.457911], [4.643836, 6.53237, 11.692388], [6.771282, 4.922291, 11.700591], [3.571417, 0.601882, 11.678078], [5.690836, -0.994447, 11.686608], [7.857717, -2.581904, 11.651738], [3.800453, -1.262279, 9.769619], [8.633114, 5.195372, 9.787985], [5.440224, 0.876976, 9.790696], [4.893671, 4.685022, 9.774677], [1.679342, 0.346365, 9.769662], [5.681278, -0.981178, 7.88768], [5.157223, 2.781971, 7.932219], [4.62497, 6.539026, 7.853243], [6.75383, 4.914251, 7.869685], [3.563613, 0.621486, 7.886484], [4.854866, 4.512797, 5.965247], [1.634248, 0.525936, 6.025566], [3.955289, -1.247684, 5.858082], [8.649651, 5.173298, 6.098197], [5.42529, 0.972422, 6.042861], [4.435317, 6.604152, 4.886827]]}, "relaxed_by_dft_angstrom": {"symbols": ["Rh", "Rh", "Rh", "Rh", "Rh", "Rh", "Rh", "Rh", "Rh", "Rh", "Rh", "Rh", "Rh", "Rh", "Rh", "Rh", "Rh", "Rh", "Rh", "Rh", "Rh", "Rh", "Rh", "Rh", "Rh", "Rh", "Rh", "Rh", "Rh", "Rh", "Rh", "Rh", "Rh", "Rh", "Rh", "Rh", "Rh", "Rh", "Rh", "Rh", "Rh", "Rh", "Rh", "Rh", "Rh", "Rh", "Rh", "Rh", "Rh", "Rh", "Rh", "Rh", "Rh", "Rh", "Rh", "Rh", "Rh", "Rh", "Rh", "Rh", "Rh", "Rh", "Rh", "Rh", "Rh", "Rh", "Rh", "Rh", "Rh", "Rh", "Rh", "Rh", "Rh", "Rh", "Rh", "Rh", "Rh", "Rh", "Rh", "Rh", "Rh", "Rh", "Rh", "Rh", "Rh", "Rh", "Rh", "Rh", "Rh", "Rh", "Rh", "Rh", "Rh", "Rh", "Rh", "Rh", "Rh", "Rh", "Rh", "Rh", "Si"], "cell": [[8.060381, -2.686794, 0.0], [2.686794, 8.060381, 0.0], [0.0, 0.0, 19.503282]], "positions": [[8.267364, 2.649928, 15.737676], [2.869789, 2.622048, 15.82759], [2.915711, 5.252808, 15.70272], [8.213186, -2.714512, 15.592714], [8.30963, -0.012857, 15.77812], [9.63114, 3.969775, 17.575051], [4.249644, 3.969812, 17.59232], [6.926071, 1.293242, 17.571364], [1.535699, 1.280226, 17.602299], [1.574728, 3.990502, 17.618412], [0.23633, -0.073978, 0.005826], [8.259752, -0.064436, -0.015893], [8.289588, 2.615314, -0.03188], [2.91738, 2.617365, -0.010914], [2.926236, 5.341197, 0.000781], [1.552581, 1.291377, 1.886289], [1.568369, 3.979066, 1.85245], [9.636161, 3.954514, 1.902883], [4.271898, 3.950695, 1.876606], [6.941527, 1.286683, 1.905256], [2.89293, 2.626649, 3.668672], [2.866175, 5.188293, 3.795481], [5.55086, 2.60777, 3.902945], [8.334413, -0.003691, 3.734201], [8.264486, 2.647672, 3.771126], [2.745262, 6.320585, 13.495665], [7.528454, -0.76135, 13.572096], [7.057526, 3.053208, 13.53926], [9.256046, 1.417722, 13.681877], [3.298476, 2.479152, 13.449347], [7.316548, 1.163083, 11.705573], [1.39091, 2.233727, 11.696887], [8.936916, 3.29907, 11.676588], [3.00325, 4.385276, 11.684617], [5.155598, 2.796879, 11.658524], [9.161904, 1.439268, 9.802725], [3.257594, 2.503961, 9.784569], [2.751047, 6.264898, 9.773803], [7.577653, -0.688357, 9.790054], [7.018978, 3.038851, 9.805535], [2.973977, 4.383335, 7.897049], [7.820212, -2.563213, 7.912863], [7.300248, 1.167109, 7.868398], [1.368492, 2.266616, 7.913209], [8.876211, 3.301878, 7.950987], [7.472929, -0.737517, 5.964982], [7.058474, 3.049676, 6.002529], [9.205433, 1.389579, 5.870709], [3.282724, 2.496718, 6.104983], [2.549164, 6.270818, 6.091879], [2.887206, -0.040559, 15.740876], [8.238578, 5.316528, 15.826194], [5.601887, -0.119161, 15.70484], [5.527256, 2.660652, 15.595059], [5.617221, 5.363266, 15.781271], [4.248587, 1.281168, 17.58005], [6.938152, -1.410645, 17.595104], [4.237692, 6.669631, 17.580778], [6.911369, 3.974253, 17.600348], [4.252763, -1.381566, 17.620238], [5.615498, 2.621404, -0.029071], [5.57918, 5.322187, -0.000148], [2.896924, -0.061214, 0.003927], [8.302261, 5.307661, -0.013461], [5.606323, -0.031247, -0.016399], [6.961618, 3.940075, 1.822667], [4.287362, -1.385596, 1.860792], [4.286255, 1.294028, 1.860445], [6.956187, -1.407006, 1.886958], [4.260913, 6.666636, 1.925834], [8.279401, 5.295007, 3.669031], [5.660606, -0.133409, 3.808672], [8.171737, -2.659318, 3.915556], [5.744239, 5.205793, 3.681776], [3.045979, 0.072957, 3.758323], [5.426041, 0.948339, 13.498816], [4.840195, 4.611313, 13.574216], [1.686978, 0.359517, 13.53606], [3.882203, -1.270851, 13.684222], [8.680514, 5.169216, 13.450742], [4.632704, 6.537961, 11.696158], [6.758413, 4.927351, 11.701886], [3.560655, 0.60524, 11.674637], [5.684551, -0.992778, 11.681833], [7.850309, -2.580748, 11.656699], [3.787628, -1.257744, 9.767828], [8.624248, 5.200332, 9.787116], [5.434997, 0.877149, 9.789548], [4.884808, 4.68834, 9.772874], [1.66681, 0.348824, 9.769727], [5.672307, -0.979046, 7.886697], [5.153823, 2.783915, 7.921205], [4.61233, 6.549497, 7.847821], [6.745239, 4.918155, 7.870772], [3.55384, 0.624291, 7.887366], [4.841115, 4.529979, 5.978174], [1.628069, 0.545593, 6.015331], [3.948479, -1.251565, 5.858099], [8.634944, 5.176493, 6.104624], [5.411715, 0.970542, 6.039453], [4.43741, 6.610432, 4.886827]]}}, {"cell": "Σ5(100) twist boundary with one Si", "site": "in place of one Rh, 0.1 Å from site 3, with like sites only 2.67 Å apart, 12 neighbours at 2.55–2.75 Å and the next at 3.74", "energy_from_the_grain_eV": -0.119, "k_mesh": [4, 4, 2], "energy_eV": -635741.5457425548, "stress_GPa": [[1.133, -0.0555, -0.0832], [-0.0555, 1.1355, -0.0316], [-0.0832, -0.0316, 0.2452]], "total_site_moment_bohr_magnetons": 0.0, "start_made_by": "relaxation in the learned potential PET-OMat", "start_angstrom": {"symbols": ["Rh", "Rh", "Rh", "Rh", "Rh", "Rh", "Rh", "Rh", "Rh", "Rh", "Rh", "Rh", "Rh", "Rh", "Rh", "Rh", "Rh", "Si", "Rh", "Rh", "Rh", "Rh", "Rh", "Rh", "Rh", "Rh", "Rh", "Rh", "Rh", "Rh", "Rh", "Rh", "Rh", "Rh", "Rh", "Rh", "Rh", "Rh", "Rh", "Rh", "Rh", "Rh", "Rh", "Rh", "Rh", "Rh", "Rh", "Rh", "Rh", "Rh", "Rh", "Rh", "Rh", "Rh", "Rh", "Rh", "Rh", "Rh", "Rh", "Rh", "Rh", "Rh", "Rh", "Rh", "Rh", "Rh", "Rh", "Rh", "Rh", "Rh", "Rh", "Rh", "Rh", "Rh", "Rh", "Rh", "Rh", "Rh", "Rh", "Rh", "Rh", "Rh", "Rh", "Rh", "Rh", "Rh", "Rh", "Rh", "Rh", "Rh", "Rh", "Rh", "Rh", "Rh", "Rh", "Rh", "Rh", "Rh", "Rh", "Rh"], "cell": [[8.060381, -2.686794, 0.0], [2.686794, 8.060381, 0.0], [0.0, 0.0, 19.503282]], "positions": [[8.088513, 2.695426, 15.791987], [2.651867, 2.695946, 15.792806], [2.683437, 5.353252, 15.789159], [8.064201, -2.675003, 15.539259], [8.066315, 0.043306, 15.787317], [9.416653, 4.047134, 17.605719], [4.038474, 4.030338, 17.607622], [6.714155, 1.364256, 17.611893], [1.333733, 1.353511, 17.610828], [1.344723, 4.045268, 17.649678], [-0.003252, 0.002819, 0.025696], [8.04842, -0.002299, 0.018847], [8.062651, 2.728151, 0.036952], [2.698139, 2.682381, 0.014477], [2.68359, 5.409795, 0.03205], [1.337471, 1.354037, 1.928454], [1.348233, 4.05655, 1.879342], [9.453198, 4.053234, 1.947347], [4.030089, 4.038873, 1.932353], [6.717683, 1.372077, 1.927937], [2.654199, 2.710314, 3.747012], [2.661448, 5.385745, 3.71861], [5.376613, 2.712419, 4.000007], [8.07058, 0.048611, 3.741163], [8.104913, 2.705858, 3.712233], [2.971833, 6.222323, 13.499607], [7.778705, -0.816861, 13.498582], [7.228163, 2.988116, 13.501573], [9.403941, 1.358919, 13.753557], [3.51947, 2.421052, 13.499812], [7.534538, 1.099108, 11.67985], [1.607233, 2.176233, 11.678594], [9.144267, 3.231213, 11.679523], [3.215172, 4.308199, 11.679007], [5.375516, 2.703373, 11.641572], [9.405858, 1.361915, 9.764977], [3.479316, 2.431131, 9.764585], [2.961039, 6.180504, 9.765366], [7.790538, -0.770781, 9.764349], [7.274203, 2.975777, 9.766078], [3.216515, 4.30969, 7.851724], [8.063336, -2.668821, 7.888045], [7.534827, 1.103744, 7.851462], [1.607775, 2.178492, 7.855071], [9.146025, 3.231016, 7.849706], [7.781503, -0.809723, 6.034659], [7.234044, 2.995404, 6.023788], [9.40198, 1.369295, 5.771403], [3.519963, 2.423116, 6.033471], [2.971005, 6.222352, 6.027979], [2.725583, 0.003832, 15.791016], [8.03315, 5.392611, 15.790309], [5.377316, -0.009287, 15.792825], [5.364964, 2.705968, 15.539319], [5.379267, 5.41641, 15.785122], [4.044363, 1.359531, 17.609684], [6.723353, -1.344262, 17.610011], [4.027016, 6.740064, 17.607559], [6.706618, 4.038468, 17.610714], [4.028797, -1.330777, 17.648169], [5.372786, 2.703524, 0.014024], [5.354419, 5.379625, 0.018635], [2.678894, 0.018056, 0.020856], [8.080193, 5.359875, 0.022808], [5.395267, 0.021422, 0.018563], [6.711913, 4.034623, 1.925749], [4.048193, -1.339855, 1.895365], [4.049005, 1.359854, 1.930604], [6.730025, -1.397123, 1.933348], [3.990663, 6.757678, 1.939797], [8.060015, 5.363194, 3.719733], [5.385112, -0.025604, 3.742216], [8.078685, -2.662407, 4.00981], [5.377911, 5.425125, 3.748274], [2.733078, 0.007655, 3.748795], [5.657785, 0.849182, 13.500307], [5.092001, 4.558338, 13.496842], [1.856965, 0.299877, 13.501088], [4.033719, -1.326061, 13.753796], [8.894207, 5.107802, 13.49893], [4.847238, 6.473322, 11.677742], [6.980415, 4.863058, 11.678576], [3.771282, 0.544359, 11.678727], [5.902105, -1.065527, 11.678629], [8.061941, -2.669356, 11.640638], [4.032534, -1.326397, 9.76425], [8.85165, 5.119137, 9.765319], [5.647794, 0.806159, 9.765411], [5.10409, 4.602135, 9.765751], [1.900572, 0.289535, 9.765834], [5.903779, -1.064, 7.850336], [5.377264, 2.704501, 7.888656], [4.847939, 6.471427, 7.85284], [6.982812, 4.863026, 7.850546], [3.772504, 0.543602, 7.849461], [5.092343, 4.557547, 6.033618], [1.858269, 0.30318, 6.035901], [4.033709, -1.326172, 5.78254], [8.897593, 5.107861, 6.02947], [5.662085, 0.852553, 6.027213]]}, "relaxed_by_dft_angstrom": {"symbols": ["Rh", "Rh", "Rh", "Rh", "Rh", "Rh", "Rh", "Rh", "Rh", "Rh", "Rh", "Rh", "Rh", "Rh", "Rh", "Rh", "Rh", "Si", "Rh", "Rh", "Rh", "Rh", "Rh", "Rh", "Rh", "Rh", "Rh", "Rh", "Rh", "Rh", "Rh", "Rh", "Rh", "Rh", "Rh", "Rh", "Rh", "Rh", "Rh", "Rh", "Rh", "Rh", "Rh", "Rh", "Rh", "Rh", "Rh", "Rh", "Rh", "Rh", "Rh", "Rh", "Rh", "Rh", "Rh", "Rh", "Rh", "Rh", "Rh", "Rh", "Rh", "Rh", "Rh", "Rh", "Rh", "Rh", "Rh", "Rh", "Rh", "Rh", "Rh", "Rh", "Rh", "Rh", "Rh", "Rh", "Rh", "Rh", "Rh", "Rh", "Rh", "Rh", "Rh", "Rh", "Rh", "Rh", "Rh", "Rh", "Rh", "Rh", "Rh", "Rh", "Rh", "Rh", "Rh", "Rh", "Rh", "Rh", "Rh", "Rh"], "cell": [[8.060381, -2.686794, 0.0], [2.686794, 8.060381, 0.0], [0.0, 0.0, 19.503282]], "positions": [[8.083679, 2.69523, 15.792311], [2.653724, 2.695687, 15.792196], [2.684789, 5.353235, 15.790016], [8.066363, -2.673307, 15.546487], [8.065125, 0.043848, 15.787032], [9.414341, 4.047302, 17.604826], [4.040504, 4.030079, 17.607907], [6.713382, 1.359928, 17.612823], [1.334378, 1.358509, 17.61008], [1.34655, 4.047539, 17.64822], [-0.011313, -0.000899, 0.030661], [8.047686, -0.004028, 0.016966], [8.062831, 2.725667, 0.032769], [2.693783, 2.682557, 0.015182], [2.677954, 5.411287, 0.036671], [1.329819, 1.351735, 1.930222], [1.342937, 4.064789, 1.884431], [9.455712, 4.053627, 1.971274], [4.027948, 4.035349, 1.92777], [6.714793, 1.372059, 1.922608], [2.653599, 2.708508, 3.746541], [2.662362, 5.379608, 3.721415], [5.380835, 2.708595, 3.993126], [8.065195, 0.049317, 3.744842], [8.094618, 2.709802, 3.70892], [2.972227, 6.220658, 13.500769], [7.781108, -0.816293, 13.497978], [7.230955, 2.987027, 13.499908], [9.405534, 1.359262, 13.749798], [3.519703, 2.421861, 13.499553], [7.535357, 1.099153, 11.679001], [1.609028, 2.175634, 11.677021], [9.145941, 3.231604, 11.67855], [3.217384, 4.30864, 11.678902], [5.376708, 2.702892, 11.641207], [9.407938, 1.361447, 9.765872], [3.480473, 2.431645, 9.762771], [2.96323, 6.180273, 9.764383], [7.792454, -0.77124, 9.765141], [7.275029, 2.976542, 9.76485], [3.218567, 4.308619, 7.850446], [8.06393, -2.66854, 7.885159], [7.536997, 1.103685, 7.850683], [1.607865, 2.179429, 7.852496], [9.150229, 3.229267, 7.84961], [7.783273, -0.809643, 6.034567], [7.240637, 2.997857, 6.027564], [9.403689, 1.369534, 5.77745], [3.522452, 2.421773, 6.029607], [2.980912, 6.221997, 6.027527], [2.724329, 0.005872, 15.792661], [8.032181, 5.395676, 15.79156], [5.377047, -0.006582, 15.794727], [5.36509, 2.706232, 15.541352], [5.377333, 5.415437, 15.786954], [4.042688, 1.359378, 17.61147], [6.72233, -1.346365, 17.609905], [4.024642, 6.741765, 17.609349], [6.705645, 4.037764, 17.612358], [4.022725, -1.329864, 17.64726], [5.371887, 2.704275, 0.014098], [5.351735, 5.380843, 0.018107], [2.675991, 0.018358, 0.022859], [8.082381, 5.353813, 0.027327], [5.396611, 0.01832, 0.017054], [6.721997, 4.039141, 1.922562], [4.043787, -1.335329, 1.894409], [4.04438, 1.35864, 1.928174], [6.728599, -1.396604, 1.932985], [3.985227, 6.75405, 1.939827], [8.052, 5.370885, 3.721412], [5.382675, -0.021542, 3.741488], [8.065565, -2.67149, 3.992955], [5.376458, 5.418771, 3.748581], [2.727454, 0.003834, 3.748869], [5.657732, 0.848676, 13.500649], [5.094146, 4.561257, 13.496949], [1.860882, 0.298971, 13.500522], [4.036591, -1.323109, 13.745853], [8.895052, 5.108407, 13.500282], [4.848707, 6.473417, 11.678092], [6.980986, 4.862461, 11.678672], [3.773901, 0.544206, 11.677452], [5.904338, -1.06587, 11.677642], [8.063745, -2.669022, 11.641931], [4.034395, -1.328963, 9.763311], [8.854792, 5.119051, 9.763999], [5.647911, 0.805505, 9.76369], [5.105183, 4.600962, 9.764885], [1.902318, 0.289762, 9.764347], [5.905763, -1.062576, 7.851277], [5.378364, 2.703687, 7.885551], [4.851358, 6.471725, 7.853509], [6.984708, 4.862266, 7.850412], [3.773022, 0.544371, 7.848761], [5.094436, 4.559435, 6.034409], [1.860793, 0.303487, 6.035375], [4.037739, -1.322281, 5.786588], [8.896263, 5.112905, 6.031847], [5.664892, 0.850953, 6.028397]]}}], "run_times": ["r²SCAN equation of state in the DFT code (1 atoms): 7 s on 16 vCPUs (AMD EPYC).", "vibrations with the learned potential PET-OMat (108 atoms): 112 s on 16 vCPUs (AMD EPYC).", "search for sites, and vibrations, with the learned potential PET-OMat, 4 runs (88 to 108 atoms): 131 to 271 s each on 16 vCPUs (AMD EPYC).", "r²SCAN relaxation, 14 runs (88 to 108 atoms): 40 to 598 s each on 16 vCPUs (AMD EPYC, Intel Xeon).", "search for the boundary's structure with the learned potential PET-OMat, 3 runs (88 to 100 atoms): 59 to 96 s each on 16 vCPUs (AMD EPYC)."]}